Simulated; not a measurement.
{"material": "H in hcp Co at 550 K", "family": "solutes at the grain boundaries of liners, plugs and other chip metals", "design": {"metal": "hcp Co", "solute": "H", "kelvin": 550}, "subject": "A solute's segregation to high-angle grain boundaries of a metal", "method": "The DFT code: r²SCAN with PAW at 420 eV and Gaussian smearing of 0.2 eV, extrapolated to none, with spin where the host is Co, and a starting spin on solutes that may keep one. One solute lies in a crystal of 96 to 128 atoms, or at one of three high-angle boundaries in a periodic bicrystal of 80 to 112. The learned potential PET-OMat (or PET-MAD, for Ti, and for O and F in Co, Mo and W) picks up to four sites at each, and DFT relaxes them. The boundaries' widths, the harmonic vibrations and the thermal expansion come from such a potential. White and Coghlan's isotherm combines the sites. Each energy is corrected, from DFT's stress, for the strain that the cell would release if the grain could swell or the boundary widen. The boundary's stiffness is the potential's.", "check_against_measurements": {"summary": "No usable free energy of one solute was found measured in any of these metals, so the checks are on others. On fourteen pairs in Cu, Ni, Al, Pt and Nb, the change between two solutes was 0.28 eV off, against 0.46 for predicting no change, and on ten in Fe it was 0.55 against 0.35, mostly since P and S were 1.1 and 0.7 eV too strong, with nearly every large change in the right direction. The measured values were about 0.6 of ours, so the error grows with the strength. Four pairs in hcp metals were checked, which is too few for a verdict. Ca and Y in Mg (−0.37 and −0.25 eV) were near the −0.32 and −0.27 that we derived from single boundaries' profiles (Mouhib 2024, whose own value from the peak is about −0.16, and Robson 2016). Co and Cr in Zr were too strong by 1.2 and 0.5 eV, against tracer diffusion's −0.07 and 0 (Corvalán Moya 2007), and the cause is unchecked. In an as-grown Ru film, which needn't be at equilibrium, one impurity that segregates in our calculation wasn't enriched at the boundaries (Wang and co-workers). Nothing checks the deepest site or the added volume, and the clean boundaries' energies, which the reports print, failed a check against hot metals, by threefold in W and Mo.", "properties": {"free energy of segregation to the boundaries": {"bar": "unchecked", "least_change_taken_as_resolved": "0.7 eV"}}, "failed": {"a clean boundary's energy": "an error in a change of 0.60 in the logarithm, against a bar of 0.30 and 0.50 for predicting no change"}}, "limits": "Three ordered boundaries stand for a polycrystal's. The sites fill independently, so solutes neither attract nor repel one another, beyond their own images 5 to 10 Å away. Whether the solute would dissolve or precipitate isn't tested. A site is set aside if the boundary rebuilds around it and stays so without the solute. In the small cell one grain can slide about 1 Å towards a solute. Such sites are kept, and their number is rough. A solute with no preference comes out near −0.05 eV, since the sites that are counted can make several monolayers. The boundaries in Ti, hcp Co and Au include twins or other boundaries of low energy, since some that are more general rebuild in the potential. r²SCAN in the DFT code gives hcp Co a fault of −75 mJ/m², against a measured 27 (Korner 1983), and magnetises Pd, which is held nonmagnetic here. The causes are unchecked. A solute with spin starts from one state in each cell, and no lower one is sought. In test cells of non-magnetic metals, of which only Cu's had a grain boundary, other starts lowered none by more than 0.13 eV, except Co in Au (0.7 eV). At the twist boundaries of Ti and hcp Co, the k-mesh lacks some of the cell's symmetry along its long axis, which the DFT code may warn of. The effect wasn't measured.", "values": [{"property": "volume that one dissolved atom adds", "value": 3.734, "unit": "Å³"}, {"property": "free energy of segregation to the boundaries", "value": 0.185, "unit": "eV"}, {"property": "segregation energy at the deepest site that was calculated", "value": 0.166, "unit": "eV"}], "free_energy_of_segregation_eV_by_kelvin": {"400": 0.179, "500": 0.183, "600": 0.186, "700": 0.189, "800": 0.192, "900": 0.195}, "report": "Co is hcp here, with a = 2.471 Å, c = 4.017 Å and a bulk modulus of 233 GPa, and is ferromagnetic, with 1.88 µB an atom.\nIn the grain, H (interstitial, 6 neighbours at 1.79 Å and the next at 3.04) changes the volume by +3.73 Å³, or +35% of one Co atom's. The learned potential PET-OMat relaxed that cell, and r²SCAN relaxed it further.\nAnother site there (interstitial, 4 neighbours at 1.60–1.61 Å and the next at 2.51) is 0.34 eV higher.\nThe energy to move one H from the grain to each site, without vibrations, so that a negative one attracts it. The learned potential PET-OMat picked and first relaxed these sites, and r²SCAN in the DFT code relaxed them further wherever its forces asked for that. A site's number names a place in that clean boundary, and is the same for every solute in this metal. Its count can take in other sites that are nearly alike.\n  (11-22) twin, clean 0.46 J/m² at 0 K:\n    +0.17 eV, counted as 9.9 sites/nm² (interstitial, 6 neighbours at 1.83–1.94 Å and the next at 2.37)\n    +0.17 eV, counted as 9.9 sites/nm² (interstitial, with like sites only 2.38 Å apart, 5 neighbours at 1.74–1.75 Å and the next at 2.66)\n    +0.17 eV, counted as 19.8 sites/nm² (interstitial, 6 neighbours at 1.77–1.82 Å and the next at 3.02)\n  (10-13) twin, clean 0.31 J/m² at 0 K:\n    +0.17 eV, counted as 16.0 sites/nm² (interstitial, with like sites only 2.47 Å apart, 6 neighbours at 1.77–1.86 Å and the next at 3.00)\n    +0.19 eV, counted as 37.4 sites/nm² (interstitial, with like sites only 2.47 Å apart, 6 neighbours at 1.78–1.79 Å and the next at 3.03)\n    +0.21 eV, counted as 5.3 sites/nm² (interstitial, with like sites only 2.47 Å apart, 6 neighbours at 1.83–1.97 Å and the next at 2.31)\n  Σ7(0001) twist, clean 0.39 J/m² at 0 K:\n    +0.19 eV, counted as 40.5 sites/nm² (interstitial, 6 neighbours at 1.79–1.80 Å and the next at 3.01)\n    +0.21 eV, counted as 16.2 sites/nm² (interstitial, with like sites only 2.49 Å apart, 6 neighbours at 1.77–1.80 Å and the next at 3.02)\n    +0.30 eV, counted as 8.1 sites/nm² (interstitial, with like sites only 2.43 Å apart, 6 neighbours at 1.78–1.88 Å and the next at 2.99)\nTo the three boundaries together, at 550 K and a quarter of a monolayer, the free energy of segregation is +0.18 eV. It would be +0.13 without the vibrations and thermal expansion, which are the learned potential's, on the structures that it relaxed.", "cells": [{"cell": "clean grain", "dft_version": "0.2.0", "k_mesh": [7, 7, 5], "energy_eV": -492626.2541884353, "stress_GPa": [[-0.0817, 0.0, -0.0], [0.0, -0.0817, -0.0], [-0.0, -0.0, -0.3744]], "total_site_moment_bohr_magnetons": 180.86, "start_made_by": "the ideal lattice", "start_angstrom": {"symbols": ["Co", "Co", "Co", "Co", "Co", "Co", "Co", "Co", "Co", "Co", "Co", "Co", "Co", "Co", "Co", "Co", "Co", "Co", "Co", "Co", "Co", "Co", "Co", "Co", "Co", "Co", "Co", "Co", "Co", "Co", "Co", "Co", "Co", "Co", "Co", "Co", "Co", "Co", "Co", "Co", "Co", "Co", "Co", "Co", "Co", "Co", "Co", "Co", "Co", "Co", "Co", "Co", "Co", "Co", "Co", "Co", "Co", "Co", "Co", "Co", "Co", "Co", "Co", "Co", "Co", "Co", "Co", "Co", "Co", "Co", "Co", "Co", "Co", "Co", "Co", "Co", "Co", "Co", "Co", "Co", "Co", "Co", "Co", "Co", "Co", "Co", "Co", "Co", "Co", "Co", "Co", "Co", "Co", "Co", "Co", "Co"], "cell": [[9.8848, 0.0, 0.0], [-4.9424, 8.560488, 0.0], [0.0, 0.0, 12.0507]], "positions": [[0.0, 0.0, 0.0], [0.0, 1.426748, 2.00845], [0.0, 0.0, 4.0169], [0.0, 1.426748, 6.02535], [0.0, 0.0, 8.0338], [0.0, 1.426748, 10.04225], [-1.2356, 2.140122, 0.0], [-1.2356, 3.56687, 2.00845], [-1.2356, 2.140122, 4.0169], [-1.2356, 3.56687, 6.02535], [-1.2356, 2.140122, 8.0338], [-1.2356, 3.56687, 10.04225], [-2.4712, 4.280244, 0.0], [-2.4712, 5.706992, 2.00845], [-2.4712, 4.280244, 4.0169], [-2.4712, 5.706992, 6.02535], [-2.4712, 4.280244, 8.0338], [-2.4712, 5.706992, 10.04225], [-3.7068, 6.420366, 0.0], [-3.7068, 7.847114, 2.00845], [-3.7068, 6.420366, 4.0169], [-3.7068, 7.847114, 6.02535], [-3.7068, 6.420366, 8.0338], [-3.7068, 7.847114, 10.04225], [2.4712, 0.0, 0.0], [2.4712, 1.426748, 2.00845], [2.4712, 0.0, 4.0169], [2.4712, 1.426748, 6.02535], [2.4712, 0.0, 8.0338], [2.4712, 1.426748, 10.04225], [1.2356, 2.140122, 0.0], [1.2356, 3.56687, 2.00845], [1.2356, 2.140122, 4.0169], [1.2356, 3.56687, 6.02535], [1.2356, 2.140122, 8.0338], [1.2356, 3.56687, 10.04225], [0.0, 4.280244, 0.0], [0.0, 5.706992, 2.00845], [0.0, 4.280244, 4.0169], [0.0, 5.706992, 6.02535], [0.0, 4.280244, 8.0338], [0.0, 5.706992, 10.04225], [-1.2356, 6.420366, 0.0], [-1.2356, 7.847114, 2.00845], [-1.2356, 6.420366, 4.0169], [-1.2356, 7.847114, 6.02535], [-1.2356, 6.420366, 8.0338], [-1.2356, 7.847114, 10.04225], [4.9424, 0.0, 0.0], [4.9424, 1.426748, 2.00845], [4.9424, 0.0, 4.0169], [4.9424, 1.426748, 6.02535], [4.9424, 0.0, 8.0338], [4.9424, 1.426748, 10.04225], [3.7068, 2.140122, 0.0], [3.7068, 3.56687, 2.00845], [3.7068, 2.140122, 4.0169], [3.7068, 3.56687, 6.02535], [3.7068, 2.140122, 8.0338], [3.7068, 3.56687, 10.04225], [2.4712, 4.280244, 0.0], [2.4712, 5.706992, 2.00845], [2.4712, 4.280244, 4.0169], [2.4712, 5.706992, 6.02535], [2.4712, 4.280244, 8.0338], [2.4712, 5.706992, 10.04225], [1.2356, 6.420366, 0.0], [1.2356, 7.847114, 2.00845], [1.2356, 6.420366, 4.0169], [1.2356, 7.847114, 6.02535], [1.2356, 6.420366, 8.0338], [1.2356, 7.847114, 10.04225], [7.4136, 0.0, 0.0], [7.4136, 1.426748, 2.00845], [7.4136, 0.0, 4.0169], [7.4136, 1.426748, 6.02535], [7.4136, 0.0, 8.0338], [7.4136, 1.426748, 10.04225], [6.178, 2.140122, 0.0], [6.178, 3.56687, 2.00845], [6.178, 2.140122, 4.0169], [6.178, 3.56687, 6.02535], [6.178, 2.140122, 8.0338], [6.178, 3.56687, 10.04225], [4.9424, 4.280244, 0.0], [4.9424, 5.706992, 2.00845], [4.9424, 4.280244, 4.0169], [4.9424, 5.706992, 6.02535], [4.9424, 4.280244, 8.0338], [4.9424, 5.706992, 10.04225], [3.7068, 6.420366, 0.0], [3.7068, 7.847114, 2.00845], [3.7068, 6.420366, 4.0169], [3.7068, 7.847114, 6.02535], [3.7068, 6.420366, 8.0338], [3.7068, 7.847114, 10.04225]]}, "relaxed_by_dft_angstrom": {"symbols": ["Co", "Co", "Co", "Co", "Co", "Co", "Co", "Co", "Co", "Co", "Co", "Co", "Co", "Co", "Co", "Co", "Co", "Co", "Co", "Co", "Co", "Co", "Co", "Co", "Co", "Co", "Co", "Co", "Co", "Co", "Co", "Co", "Co", "Co", "Co", "Co", "Co", "Co", "Co", "Co", "Co", "Co", "Co", "Co", "Co", "Co", "Co", "Co", "Co", "Co", "Co", "Co", "Co", "Co", "Co", "Co", "Co", "Co", "Co", "Co", "Co", "Co", "Co", "Co", "Co", "Co", "Co", "Co", "Co", "Co", "Co", "Co", "Co", "Co", "Co", "Co", "Co", "Co", "Co", "Co", "Co", "Co", "Co", "Co", "Co", "Co", "Co", "Co", "Co", "Co", "Co", "Co", "Co", "Co", "Co", "Co"], "cell": [[9.8848, 0.0, 0.0], [-4.9424, 8.560488, 0.0], [0.0, 0.0, 12.0507]], "positions": [[-0.0, 0.0, -0.0], [-0.0, 1.426748, 2.00845], [-0.0, 0.0, 4.0169], [-0.0, 1.426748, 6.02535], [-0.0, 0.0, 8.0338], [-0.0, 1.426748, 10.04225], [-1.2356, 2.140122, -0.0], [-1.2356, 3.56687, 2.00845], [-1.2356, 2.140122, 4.0169], [-1.2356, 3.56687, 6.02535], [-1.2356, 2.140122, 8.0338], [-1.2356, 3.56687, 10.04225], [-2.4712, 4.280244, -0.0], [-2.4712, 5.706992, 2.00845], [-2.4712, 4.280244, 4.0169], [-2.4712, 5.706992, 6.02535], [-2.4712, 4.280244, 8.0338], [-2.4712, 5.706992, 10.04225], [-3.7068, 6.420366, -0.0], [-3.7068, 7.847114, 2.00845], [-3.7068, 6.420366, 4.0169], [-3.7068, 7.847114, 6.02535], [-3.7068, 6.420366, 8.0338], [-3.7068, 7.847114, 10.04225], [2.4712, 0.0, -0.0], [2.4712, 1.426748, 2.00845], [2.4712, 0.0, 4.0169], [2.4712, 1.426748, 6.02535], [2.4712, 0.0, 8.0338], [2.4712, 1.426748, 10.04225], [1.2356, 2.140122, -0.0], [1.2356, 3.56687, 2.00845], [1.2356, 2.140122, 4.0169], [1.2356, 3.56687, 6.02535], [1.2356, 2.140122, 8.0338], [1.2356, 3.56687, 10.04225], [-0.0, 4.280244, -0.0], [-0.0, 5.706992, 2.00845], [-0.0, 4.280244, 4.0169], [-0.0, 5.706992, 6.02535], [-0.0, 4.280244, 8.0338], [-0.0, 5.706992, 10.04225], [-1.2356, 6.420366, -0.0], [-1.2356, 7.847114, 2.00845], [-1.2356, 6.420366, 4.0169], [-1.2356, 7.847114, 6.02535], [-1.2356, 6.420366, 8.0338], [-1.2356, 7.847114, 10.04225], [4.9424, 0.0, -0.0], [4.9424, 1.426748, 2.00845], [4.9424, 0.0, 4.0169], [4.9424, 1.426748, 6.02535], [4.9424, 0.0, 8.0338], [4.9424, 1.426748, 10.04225], [3.7068, 2.140122, -0.0], [3.7068, 3.56687, 2.00845], [3.7068, 2.140122, 4.0169], [3.7068, 3.56687, 6.02535], [3.7068, 2.140122, 8.0338], [3.7068, 3.56687, 10.04225], [2.4712, 4.280244, -0.0], [2.4712, 5.706992, 2.00845], [2.4712, 4.280244, 4.0169], [2.4712, 5.706992, 6.02535], [2.4712, 4.280244, 8.0338], [2.4712, 5.706992, 10.04225], [1.2356, 6.420366, -0.0], [1.2356, 7.847114, 2.00845], [1.2356, 6.420366, 4.0169], [1.2356, 7.847114, 6.02535], [1.2356, 6.420366, 8.0338], [1.2356, 7.847114, 10.04225], [7.4136, 0.0, -0.0], [7.4136, 1.426748, 2.00845], [7.4136, 0.0, 4.0169], [7.4136, 1.426748, 6.02535], [7.4136, 0.0, 8.0338], [7.4136, 1.426748, 10.04225], [6.178, 2.140122, -0.0], [6.178, 3.56687, 2.00845], [6.178, 2.140122, 4.0169], [6.178, 3.56687, 6.02535], [6.178, 2.140122, 8.0338], [6.178, 3.56687, 10.04225], [4.9424, 4.280244, -0.0], [4.9424, 5.706992, 2.00845], [4.9424, 4.280244, 4.0169], [4.9424, 5.706992, 6.02535], [4.9424, 4.280244, 8.0338], [4.9424, 5.706992, 10.04225], [3.7068, 6.420366, -0.0], [3.7068, 7.847114, 2.00845], [3.7068, 6.420366, 4.0169], [3.7068, 7.847114, 6.02535], [3.7068, 6.420366, 8.0338], [3.7068, 7.847114, 10.04225]]}}, {"cell": "grain with one H", "site": "interstitial, 6 neighbours at 1.79 Å and the next at 3.04", "energy_from_the_grain_eV": 0.0, "dft_version": "0.2.0", "k_mesh": [7, 7, 5], "energy_eV": -492642.19946944097, "stress_GPa": [[-0.8526, -0.0, 0.0], [-0.0, -0.8526, -0.0], [0.0, -0.0, -1.3878]], "total_site_moment_bohr_magnetons": 180.63, "start_made_by": "relaxation in the learned potential PET-OMat", "start_angstrom": {"symbols": ["Co", "Co", "Co", "Co", "Co", "Co", "Co", "Co", "Co", "Co", "Co", "Co", "Co", "Co", "Co", "Co", "Co", "Co", "Co", "Co", "Co", "Co", "Co", "Co", "Co", "Co", "Co", "Co", "Co", "Co", "Co", "Co", "Co", "Co", "Co", "Co", "Co", "Co", "Co", "Co", "Co", "Co", "Co", "Co", "Co", "Co", "Co", "Co", "Co", "Co", "Co", "Co", "Co", "Co", "Co", "Co", "Co", "Co", "Co", "Co", "Co", "Co", "Co", "Co", "Co", "Co", "Co", "Co", "Co", "Co", "Co", "Co", "Co", "Co", "Co", "Co", "Co", "Co", "Co", "Co", "Co", "Co", "Co", "Co", "Co", "Co", "Co", "Co", "Co", "Co", "Co", "Co", "Co", "Co", "Co", "Co", "H"], "cell": [[9.8848, 0.0, 0.0], [-4.9424, 8.560488, 0.0], [0.0, 0.0, 12.0507]], "positions": [[-0.027345, -0.012172, -0.021007], [-0.027345, 1.446699, 2.038969], [-0.001897, 0.002521, 4.029725], [-0.0006, 1.431258, 6.03301], [-0.0006, 0.003269, 8.035652], [-0.001897, 1.432007, 10.038936], [-1.242472, 2.148253, 0.000658], [-1.237283, 3.573755, 2.013004], [-1.238629, 2.146034, 4.024659], [-1.235215, 3.571381, 6.031045], [-1.236576, 2.144849, 8.038472], [-1.23496, 3.571545, 10.046213], [-2.471409, 4.28374, 0.004184], [-2.46921, 5.707516, 2.013004], [-2.47095, 4.284004, 4.022895], [-2.470232, 5.710494, 6.031045], [-2.470954, 4.284002, 8.038672], [-2.469963, 5.710633, 10.046213], [-3.706326, 6.415773, 0.000658], [-3.706326, 7.818881, 2.038969], [-3.706326, 6.420211, 4.024659], [-3.706326, 7.849763, 6.03301], [-3.706326, 6.422582, 8.038472], [-3.706326, 7.848265, 10.038936], [2.499493, -0.012172, -0.021007], [2.499493, 1.446699, 2.038969], [2.474045, 0.002521, 4.029725], [2.472748, 1.431258, 6.03301], [2.472748, 0.003269, 8.035652], [2.474045, 1.432007, 10.038936], [1.236074, 2.176134, -0.021007], [1.236074, 3.579242, 2.017303], [1.236074, 2.14675, 4.029725], [1.236074, 3.572434, 6.03019], [1.236074, 2.145252, 8.035652], [1.236074, 3.574804, 10.044002], [-0.001042, 4.287499, 0.004957], [0.001156, 5.711276, 2.013777], [-0.000289, 4.284382, 4.022448], [0.000702, 5.711013, 6.029989], [-2e-05, 4.284521, 8.037617], [0.000698, 5.711011, 10.045767], [-1.232969, 6.42126, 0.004957], [-1.22778, 7.846762, 2.017303], [-1.235292, 6.42347, 4.022448], [-1.233676, 7.850167, 6.03019], [-1.235037, 6.423634, 8.037617], [-1.231623, 7.848981, 10.044002], [4.946547, 0.003519, 0.004957], [4.946547, 1.431008, 2.013004], [4.943471, 0.004426, 4.022448], [4.943456, 1.430404, 6.031045], [4.943456, 0.004123, 8.037617], [4.943471, 1.430101, 10.046213], [3.71462, 2.148253, 0.000658], [3.709431, 3.573755, 2.013004], [3.710777, 2.146034, 4.024659], [3.707363, 3.571381, 6.031045], [3.708724, 2.144849, 8.038472], [3.707108, 3.571545, 10.046213], [2.47319, 4.287499, 0.004957], [2.470991, 5.711276, 2.013777], [2.472437, 4.284382, 4.022448], [2.471446, 5.711013, 6.029989], [2.472168, 4.284521, 8.037617], [2.47145, 5.711011, 10.045767], [1.236074, 6.424256, 0.003526], [1.236074, 7.850216, 2.013777], [1.236074, 6.424256, 4.022641], [1.236074, 7.85074, 6.029989], [1.236074, 6.424256, 8.037707], [1.236074, 7.850745, 10.045767], [7.410401, 0.003519, 0.004957], [7.410401, 1.431008, 2.013004], [7.413477, 0.004426, 4.022448], [7.413492, 1.430404, 6.031045], [7.413492, 0.004123, 8.037617], [7.413477, 1.430101, 10.046213], [6.178474, 2.1448, 0.004184], [6.178474, 3.57076, 2.014436], [6.178474, 2.14427, 4.022895], [6.178474, 3.57076, 6.030954], [6.178474, 2.144275, 8.038672], [6.178474, 3.57076, 10.04602], [4.943556, 4.28374, 0.004184], [4.941358, 5.707516, 2.013004], [4.943098, 4.284004, 4.022895], [4.94238, 5.710494, 6.031045], [4.943102, 4.284002, 8.038672], [4.942111, 5.710633, 10.046213], [3.705117, 6.42126, 0.004957], [3.699928, 7.846762, 2.017303], [3.70744, 6.42347, 4.022448], [3.705824, 7.850167, 6.03019], [3.707185, 6.423634, 8.037617], [3.703771, 7.848981, 10.044002], [1.236074, 0.717264, 1.008981]]}, "relaxed_by_dft_angstrom": {"symbols": ["Co", "Co", "Co", "Co", "Co", "Co", "Co", "Co", "Co", "Co", "Co", "Co", "Co", "Co", "Co", "Co", "Co", "Co", "Co", "Co", "Co", "Co", "Co", "Co", "Co", "Co", "Co", "Co", "Co", "Co", "Co", "Co", "Co", "Co", "Co", "Co", "Co", "Co", "Co", "Co", "Co", "Co", "Co", "Co", "Co", "Co", "Co", "Co", "Co", "Co", "Co", "Co", "Co", "Co", "Co", "Co", "Co", "Co", "Co", "Co", "Co", "Co", "Co", "Co", "Co", "Co", "Co", "Co", "Co", "Co", "Co", "Co", "Co", "Co", "Co", "Co", "Co", "Co", "Co", "Co", "Co", "Co", "Co", "Co", "Co", "Co", "Co", "Co", "Co", "Co", "Co", "Co", "Co", "Co", "Co", "Co", "H"], "cell": [[9.8848, 0.0, 0.0], [-4.9424, 8.560488, 0.0], [0.0, 0.0, 12.0507]], "positions": [[-0.02711, -0.012036, -0.031288], [-0.02711, 1.446563, 2.04925], [-0.002396, 0.002233, 4.00734], [0.000285, 1.430747, 6.051262], [0.000285, 0.003781, 8.017399], [-0.002396, 1.432294, 10.061322], [-1.243331, 2.148749, -0.015601], [-1.237622, 3.576081, 2.027835], [-1.237248, 2.145237, 4.003052], [-1.234578, 3.571072, 6.046661], [-1.237253, 2.14524, 8.021928], [-1.234776, 3.571806, 10.062261], [-2.472204, 4.283281, -0.009898], [-2.467365, 5.706059, 2.027835], [-2.471454, 4.283713, 4.013187], [-2.470182, 5.7112, 6.046661], [-2.470238, 4.284415, 8.027815], [-2.469645, 5.710661, 10.062261], [-3.706326, 6.414781, -0.015601], [-3.706326, 7.819152, 2.04925], [-3.706326, 6.421806, 4.003052], [-3.706326, 7.850786, 6.051262], [-3.706326, 6.421799, 8.021928], [-3.706326, 7.84769, 10.061322], [2.499258, -0.012036, -0.031288], [2.499258, 1.446563, 2.04925], [2.474544, 0.002233, 4.00734], [2.471863, 1.430747, 6.051262], [2.471863, 0.003781, 8.017399], [2.474544, 1.432294, 10.061322], [1.236074, 2.175863, -0.031288], [1.236074, 3.580234, 2.033562], [1.236074, 2.147325, 4.00734], [1.236074, 3.573216, 6.046733], [1.236074, 2.14423, 8.017399], [1.236074, 3.57321, 10.065609], [-0.002887, 4.288956, -0.009873], [0.001951, 5.711735, 2.027859], [-0.000607, 4.284354, 4.006401], [-1.4e-05, 5.7106, 6.040846], [-7e-05, 4.283815, 8.022], [0.001202, 5.711302, 10.055474], [-1.23263, 6.418934, -0.009873], [-1.226921, 7.846266, 2.033562], [-1.235476, 6.423209, 4.006401], [-1.232999, 7.849775, 6.046733], [-1.235674, 6.423943, 8.022], [-1.233004, 7.849779, 10.065609], [4.948731, 0.004389, -0.009873], [4.948731, 1.430138, 2.027835], [4.943605, 0.004716, 4.006401], [4.942871, 1.430007, 6.046661], [4.942871, 0.00452, 8.022], [4.943605, 1.429812, 10.062261], [3.715479, 2.148749, -0.015601], [3.70977, 3.576081, 2.027835], [3.709396, 2.145237, 4.003052], [3.706726, 3.571072, 6.046661], [3.709401, 2.14524, 8.021928], [3.706924, 3.571806, 10.062261], [2.475035, 4.288956, -0.009873], [2.470196, 5.711735, 2.027859], [2.472755, 4.284354, 4.006401], [2.472162, 5.7106, 6.040846], [2.472218, 4.283815, 8.022], [2.470946, 5.711302, 10.055474], [1.236074, 6.424256, -0.012119], [1.236074, 7.849298, 2.027859], [1.236074, 6.424256, 4.01237], [1.236074, 7.851567, 6.040846], [1.236074, 6.424256, 8.020297], [1.236074, 7.850163, 10.055474], [7.408217, 0.004389, -0.009873], [7.408217, 1.430138, 2.027835], [7.413343, 0.004716, 4.006401], [7.414077, 1.430007, 6.046661], [7.414077, 0.00452, 8.022], [7.413343, 1.429812, 10.062261], [6.178474, 2.145718, -0.009898], [6.178474, 3.57076, 2.030081], [6.178474, 2.144852, 4.013187], [6.178474, 3.57076, 6.048365], [6.178474, 2.143448, 8.027815], [6.178474, 3.57076, 10.056291], [4.944351, 4.283281, -0.009898], [4.939513, 5.706059, 2.027835], [4.943602, 4.283713, 4.013187], [4.94233, 5.7112, 6.046661], [4.942386, 4.284415, 8.027815], [4.941793, 5.710661, 10.062261], [3.704778, 6.418934, -0.009873], [3.699069, 7.846266, 2.033562], [3.707624, 6.423209, 4.006401], [3.705147, 7.849775, 6.046733], [3.707822, 6.423943, 8.022], [3.705152, 7.849779, 10.065609], [1.236074, 0.717264, 1.008981]]}}, {"cell": "grain with one H", "site": "interstitial, 4 neighbours at 1.60–1.61 Å and the next at 2.51", "energy_from_the_grain_eV": 0.336, "dft_version": "0.2.0", "k_mesh": [7, 7, 5], "energy_eV": -492641.84883646783, "stress_GPa": [[-1.2312, -0.0, -0.0], [-0.0, -1.2312, -0.0], [-0.0, -0.0, -2.1107]], "total_site_moment_bohr_magnetons": 180.63, "start_made_by": "relaxation in the learned potential PET-OMat", "start_angstrom": {"symbols": ["Co", "Co", "Co", "Co", "Co", "Co", "Co", "Co", "Co", "Co", "Co", "Co", "Co", "Co", "Co", "Co", "Co", "Co", "Co", "Co", "Co", "Co", "Co", "Co", "Co", "Co", "Co", "Co", "Co", "Co", "Co", "Co", "Co", "Co", "Co", "Co", "Co", "Co", "Co", "Co", "Co", "Co", "Co", "Co", "Co", "Co", "Co", "Co", "Co", "Co", "Co", "Co", "Co", "Co", "Co", "Co", "Co", "Co", "Co", "Co", "Co", "Co", "Co", "Co", "Co", "Co", "Co", "Co", "Co", "Co", "Co", "Co", "Co", "Co", "Co", "Co", "Co", "Co", "Co", "Co", "Co", "Co", "Co", "Co", "Co", "Co", "Co", "Co", "Co", "Co", "Co", "Co", "Co", "Co", "Co", "Co", "H"], "cell": [[9.8848, 0.0, 0.0], [-4.9424, 8.560488, 0.0], [0.0, 0.0, 12.0507]], "positions": [[0.000474, 0.00389, -0.106792], [0.000474, 1.521841, 2.046788], [0.000474, 0.00389, 4.023341], [0.000474, 1.431107, 6.029028], [0.000474, 0.00389, 8.030507], [0.000474, 1.440542, 10.027985], [-1.238625, 2.150277, -0.001481], [-1.240722, 3.579384, 2.014257], [-1.24149, 2.149339, 4.032601], [-1.234818, 3.572969, 6.032615], [-1.237347, 2.14552, 8.034111], [-1.235775, 3.572135, 10.045999], [-2.471408, 4.28374, 0.003494], [-2.466055, 5.701723, 2.014257], [-2.471557, 4.283654, 4.025953], [-2.468659, 5.710043, 6.032615], [-2.471314, 4.283794, 8.039425], [-2.469859, 5.709631, 10.045999], [-3.702649, 6.418092, -0.001481], [-3.627342, 7.805402, 2.046788], [-3.704895, 6.41608, 4.032601], [-3.705919, 7.850769, 6.029028], [-3.70613, 6.421578, 8.034111], [-3.697748, 7.846051, 10.027985], [2.47885, 0.003787, -0.001481], [2.477559, 1.434035, 2.015403], [2.479469, 0.006738, 4.032601], [2.473677, 1.431794, 6.033928], [2.47409, 0.005059, 8.034111], [2.47213, 1.430901, 10.044731], [1.239573, 2.150277, -0.001481], [1.24167, 3.579384, 2.014257], [1.242438, 2.149339, 4.032601], [1.235766, 3.572969, 6.032615], [1.238295, 2.14552, 8.034111], [1.236723, 3.572135, 10.045999], [0.000474, 4.283604, 0.005717], [0.000474, 5.710882, 2.014687], [0.000474, 4.283485, 4.023414], [0.000474, 5.710882, 6.029629], [0.000474, 4.284626, 8.03986], [0.000474, 5.710882, 10.049118], [-1.235585, 6.42452, 0.005717], [-1.224859, 7.851538, 2.014257], [-1.235687, 6.42458, 4.023414], [-1.233367, 7.849633, 6.032615], [-1.234699, 6.424009, 8.03986], [-1.23361, 7.850878, 10.045999], [4.942874, 0.004677, 0.003494], [4.942874, 1.431067, 2.014757], [4.942874, 0.004849, 4.025953], [4.942874, 1.430784, 6.032646], [4.942874, 0.004568, 8.039425], [4.942874, 1.430942, 10.047308], [3.707781, 2.144304, 0.005074], [3.707646, 3.570545, 2.014757], [3.708968, 2.14499, 4.024322], [3.7074, 3.570686, 6.032646], [3.708334, 2.144623, 8.040176], [3.707538, 3.570607, 10.047308], [2.472356, 4.28374, 0.003494], [2.467003, 5.701723, 2.014257], [2.472505, 4.283654, 4.025953], [2.469607, 5.710043, 6.032615], [2.472261, 4.283794, 8.039425], [2.470807, 5.709631, 10.045999], [1.236533, 6.42452, 0.005717], [1.225807, 7.851538, 2.014257], [1.236635, 6.42458, 4.023414], [1.234315, 7.849633, 6.032615], [1.235647, 6.424009, 8.03986], [1.234558, 7.850878, 10.045999], [7.406898, 0.003787, -0.001481], [7.408189, 1.434035, 2.015403], [7.406278, 0.006738, 4.032601], [7.412071, 1.431794, 6.033928], [7.411657, 0.005059, 8.034111], [7.413618, 1.430901, 10.044731], [6.177967, 2.144304, 0.005074], [6.178102, 3.570545, 2.014757], [6.176779, 2.14499, 4.024322], [6.178347, 3.570686, 6.032646], [6.177414, 2.144623, 8.040176], [6.17821, 3.570607, 10.047308], [4.942874, 4.283548, 0.005074], [4.942874, 5.704086, 2.015403], [4.942874, 4.282177, 4.024322], [4.942874, 5.708568, 6.033928], [4.942874, 4.28291, 8.040176], [4.942874, 5.710355, 10.044731], [3.703597, 6.418092, -0.001481], [3.628289, 7.805402, 2.046788], [3.705843, 6.41608, 4.032601], [3.706867, 7.850769, 6.029028], [3.707078, 6.421578, 8.034111], [3.698696, 7.846051, 10.027985], [0.000474, 0.00389, 1.506534]]}, "relaxed_by_dft_angstrom": {"symbols": ["Co", "Co", "Co", "Co", "Co", "Co", "Co", "Co", "Co", "Co", "Co", "Co", "Co", "Co", "Co", "Co", "Co", "Co", "Co", "Co", "Co", "Co", "Co", "Co", "Co", "Co", "Co", "Co", "Co", "Co", "Co", "Co", "Co", "Co", "Co", "Co", "Co", "Co", "Co", "Co", "Co", "Co", "Co", "Co", "Co", "Co", "Co", "Co", "Co", "Co", "Co", "Co", "Co", "Co", "Co", "Co", "Co", "Co", "Co", "Co", "Co", "Co", "Co", "Co", "Co", "Co", "Co", "Co", "Co", "Co", "Co", "Co", "Co", "Co", "Co", "Co", "Co", "Co", "Co", "Co", "Co", "Co", "Co", "Co", "Co", "Co", "Co", "Co", "Co", "Co", "Co", "Co", "Co", "Co", "Co", "Co", "H"], "cell": [[9.8848, 0.0, 0.0], [-4.9424, 8.560488, 0.0], [0.0, 0.0, 12.0507]], "positions": [[0.000474, 0.00389, -0.112105], [0.000474, 1.511478, 2.060631], [0.000474, 0.00389, 3.996737], [0.000474, 1.432234, 6.050162], [0.000474, 0.00389, 8.010738], [0.000474, 1.442216, 10.052951], [-1.238778, 2.150372, -0.021742], [-1.241639, 3.58116, 2.036429], [-1.241253, 2.147369, 4.007691], [-1.235084, 3.573701, 6.055421], [-1.237749, 2.144599, 8.012177], [-1.235898, 3.572439, 10.068969], [-2.471536, 4.283666, -0.017098], [-2.464975, 5.700041, 2.036429], [-2.471902, 4.283455, 4.005155], [-2.468158, 5.709447, 6.055421], [-2.471724, 4.283557, 8.019011], [-2.469657, 5.709373, 10.068969], [-3.702644, 6.417913, -0.021742], [-3.636316, 7.810583, 2.060631], [-3.706482, 6.417271, 4.007691], [-3.704944, 7.850205, 6.050162], [-3.707129, 6.42169, 8.012177], [-3.696299, 7.845214, 10.052951], [2.479008, 0.003872, -0.021742], [2.48168, 1.436414, 2.03785], [2.477645, 0.007517, 4.007691], [2.472759, 1.431264, 6.057817], [2.473494, 0.005867, 8.012177], [2.471506, 1.43054, 10.066611], [1.239726, 2.150372, -0.021742], [1.242587, 3.58116, 2.036429], [1.242201, 2.147369, 4.007691], [1.236032, 3.573701, 6.055421], [1.238697, 2.144599, 8.012177], [1.236845, 3.572439, 10.068969], [0.000474, 4.285758, -0.014806], [0.000474, 5.710882, 2.038178], [0.000474, 4.281825, 4.000055], [0.000474, 5.710882, 6.048235], [0.000474, 4.28435, 8.017839], [0.000474, 5.710882, 10.07236], [-1.233719, 6.423443, -0.014806], [-1.222863, 7.851444, 2.036429], [-1.237125, 6.42541, 4.000055], [-1.2326, 7.849497, 6.055421], [-1.234939, 6.424147, 8.017839], [-1.233285, 7.850832, 10.068969], [4.942874, 0.004825, -0.017098], [4.942874, 1.432356, 2.037671], [4.942874, 0.005247, 4.005155], [4.942874, 1.43027, 6.056002], [4.942874, 0.005042, 8.019011], [4.942874, 1.43052, 10.068753], [3.707419, 2.144096, -0.019499], [3.708762, 3.5699, 2.037671], [3.70946, 2.145274, 4.00268], [3.706955, 3.570944, 6.056002], [3.709099, 2.145065, 8.019351], [3.707172, 3.570818, 10.068753], [2.472484, 4.283666, -0.017098], [2.465923, 5.700041, 2.036429], [2.47285, 4.283455, 4.005155], [2.469106, 5.709447, 6.055421], [2.472672, 4.283557, 8.019011], [2.470605, 5.709373, 10.068969], [1.234667, 6.423443, -0.014806], [1.223811, 7.851444, 2.036429], [1.238073, 6.42541, 4.000055], [1.233548, 7.849497, 6.055421], [1.235887, 6.424147, 8.017839], [1.234233, 7.850832, 10.068969], [7.40674, 0.003872, -0.021742], [7.404068, 1.436414, 2.03785], [7.408103, 0.007517, 4.007691], [7.412989, 1.431264, 6.057817], [7.412254, 0.005867, 8.012177], [7.414242, 1.43054, 10.066611], [6.178328, 2.144096, -0.019499], [6.176986, 3.5699, 2.037671], [6.176288, 2.145274, 4.00268], [6.178793, 3.570944, 6.056002], [6.176648, 2.145065, 8.019351], [6.178576, 3.570818, 10.068753], [4.942874, 4.283966, -0.019499], [4.942874, 5.699328, 2.03785], [4.942874, 4.281609, 4.00268], [4.942874, 5.709628, 6.057817], [4.942874, 4.282026, 8.019351], [4.942874, 5.711076, 10.066611], [3.703592, 6.417913, -0.021742], [3.637264, 7.810583, 2.060631], [3.70743, 6.417271, 4.007691], [3.705891, 7.850205, 6.050162], [3.708077, 6.42169, 8.012177], [3.697247, 7.845214, 10.052951], [0.000474, 0.00389, 1.484437]]}}, {"cell": "clean (11-22) twin boundary", "dft_version": "0.2.0", "k_mesh": [5, 5, 2], "energy_eV": -410519.5424346271, "stress_GPa": [[1.3604, -0.0, -0.0], [-0.0, 0.4799, -0.1752], [-0.0, -0.1752, 0.0908]], "total_site_moment_bohr_magnetons": 152.52, "start_made_by": "relaxation in the learned potential PET-OMat", "start_angstrom": {"symbols": ["Co", "Co", "Co", "Co", "Co", "Co", "Co", "Co", "Co", "Co", "Co", "Co", "Co", "Co", "Co", "Co", "Co", "Co", "Co", "Co", "Co", "Co", "Co", "Co", "Co", "Co", "Co", "Co", "Co", "Co", "Co", "Co", "Co", "Co", "Co", "Co", "Co", "Co", "Co", "Co", "Co", "Co", "Co", "Co", "Co", "Co", "Co", "Co", "Co", "Co", "Co", "Co", "Co", "Co", "Co", "Co", "Co", "Co", "Co", "Co", "Co", "Co", "Co", "Co", "Co", "Co", "Co", "Co", "Co", "Co", "Co", "Co", "Co", "Co", "Co", "Co", "Co", "Co", "Co", "Co"], "cell": [[4.280244, 4.716176, -0.0], [-4.280244, 4.716176, -0.0], [0.0, 0.786029, 21.322806]], "positions": [[0.723944, 2.575243, 16.57412], [1.429356, 4.933331, 16.57412], [-1.423323, 6.639956, 17.659697], [-0.703622, 8.998044, 17.659697], [-3.556902, 5.983425, 18.693677], [1.429957, 3.625337, 18.693677], [2.86173, 5.321001, 19.757704], [-0.70843, 7.679089, 19.757704], [0.722395, 4.665199, 20.803039], [-2.849339, 7.023287, 20.803039], [2.862517, 3.218918, 0.538792], [-0.709217, 5.577006, 0.538792], [0.721608, 2.563116, 1.584127], [-2.848552, 4.921204, 1.584127], [-1.41678, 6.616868, 2.648154], [3.570079, 4.25878, 2.648154], [0.716799, 1.244161, 3.682134], [1.4365, 3.602249, 3.682134], [-1.416178, 5.308874, 4.767712], [-0.710766, 7.666962, 4.767712], [3.580911, 5.60091, 15.579038], [-1.427612, 7.958998, 15.579038], [0.703545, 3.863299, 14.423604], [-2.830489, 6.221387, 14.423604], [-1.425213, 7.945922, 13.262714], [-0.701731, 5.587834, 13.262714], [0.724181, 2.568097, 12.275909], [1.429119, 4.926185, 12.275909], [-1.421159, 6.626844, 11.177672], [-0.705785, 8.984932, 11.177672], [0.718963, 1.257273, 10.164159], [1.434337, 3.615361, 10.164159], [-1.415941, 5.31602, 9.065922], [-0.711003, 7.674108, 9.065922], [0.714909, 4.65437, 8.079118], [1.438391, 2.296283, 8.079118], [2.843667, 4.020818, 6.918227], [-0.690367, 6.378906, 6.918227], [1.440789, 2.283207, 5.762793], [-3.567734, 4.641295, 5.762793], [0.723944, 7.291419, 16.57412], [-2.850888, 4.933331, 16.57412], [2.856921, 6.639956, 17.659697], [-0.703622, 4.281868, 17.659697], [0.723342, 5.983425, 18.693677], [1.429957, 8.341513, 18.693677], [-1.418514, 5.321001, 19.757704], [-0.70843, 2.962913, 19.757704], [0.722395, 9.381375, 20.803039], [1.430905, 7.023287, 20.803039], [-1.417727, 3.218918, 0.538792], [-0.709217, 0.86083, 0.538792], [0.721608, 7.279292, 1.584127], [1.431692, 4.921204, 1.584127], [-1.41678, 1.900692, 2.648154], [-0.710165, 4.25878, 2.648154], [0.716799, 5.960337, 3.682134], [-2.843743, 3.602249, 3.682134], [2.864065, 5.308874, 4.767712], [-0.710766, 2.950786, 4.767712], [-0.699333, 5.60091, 15.579038], [-1.427612, 3.242822, 15.579038], [0.703545, 8.579475, 14.423604], [1.449755, 6.221387, 14.423604], [-1.425213, 3.229747, 13.262714], [3.578513, 5.587834, 13.262714], [0.724181, 7.284273, 12.275909], [-2.851125, 4.926185, 12.275909], [2.859085, 6.626844, 11.177672], [-0.705785, 4.268756, 11.177672], [0.718963, 5.973449, 10.164159], [-2.845907, 3.615361, 10.164159], [2.864303, 5.31602, 9.065922], [-0.711003, 2.957932, 9.065922], [-3.565335, 4.65437, 8.079118], [1.438391, 7.012458, 8.079118], [-1.436577, 4.020818, 6.918227], [-0.690367, 1.66273, 6.918227], [1.440789, 6.999383, 5.762793], [0.71251, 4.641295, 5.762793]]}, "relaxed_by_dft_angstrom": {"symbols": ["Co", "Co", "Co", "Co", "Co", "Co", "Co", "Co", "Co", "Co", "Co", "Co", "Co", "Co", "Co", "Co", "Co", "Co", "Co", "Co", "Co", "Co", "Co", "Co", "Co", "Co", "Co", "Co", "Co", "Co", "Co", "Co", "Co", "Co", "Co", "Co", "Co", "Co", "Co", "Co", "Co", "Co", "Co", "Co", "Co", "Co", "Co", "Co", "Co", "Co", "Co", "Co", "Co", "Co", "Co", "Co", "Co", "Co", "Co", "Co", "Co", "Co", "Co", "Co", "Co", "Co", "Co", "Co", "Co", "Co", "Co", "Co", "Co", "Co", "Co", "Co", "Co", "Co", "Co", "Co"], "cell": [[4.280244, 4.716176, 0.0], [-4.280244, 4.716176, 0.0], [0.0, 0.786029, 21.322806]], "positions": [[0.732962, 2.529974, 16.562484], [1.420337, 4.888062, 16.562484], [-1.426936, 6.599823, 17.658093], [-0.700009, 8.957911, 17.658093], [-3.56011, 5.962594, 18.68955], [1.433165, 3.604506, 18.68955], [2.861705, 5.31477, 19.758347], [-0.708406, 7.672858, 19.758347], [0.724321, 4.660887, 20.80102], [-2.851266, 7.018975, 20.80102], [2.864443, 3.22323, 0.540811], [-0.711144, 5.581318, 0.540811], [0.721583, 2.569347, 1.583484], [-2.848528, 4.927435, 1.583484], [-1.419988, 6.637699, 2.652281], [3.573287, 4.279611, 2.652281], [0.713186, 1.284294, 3.683738], [1.440113, 3.642382, 3.683738], [-1.40716, 5.354143, 4.779347], [-0.719785, 7.712231, 4.779347], [3.563577, 5.572901, 15.574572], [-1.410278, 7.930989, 15.574572], [0.697778, 3.814383, 14.421093], [-2.824722, 6.172471, 14.421093], [-1.410593, 7.943969, 13.262418], [-0.716351, 5.585881, 13.262418], [0.733114, 2.537089, 12.284213], [1.420186, 4.895177, 12.284213], [-1.429402, 6.611504, 11.176826], [-0.697543, 8.969592, 11.176826], [0.71072, 1.272613, 10.165005], [1.442579, 3.630701, 10.165005], [-1.407008, 5.347028, 9.057618], [-0.719936, 7.705116, 9.057618], [0.729529, 4.656324, 8.079413], [1.423771, 2.298236, 8.079413], [2.8379, 4.069734, 6.920738], [-0.6846, 6.427822, 6.920738], [1.423455, 2.311216, 5.76726], [-3.5504, 4.669304, 5.76726], [0.732962, 7.24615, 16.562484], [-2.859907, 4.888062, 16.562484], [2.853308, 6.599823, 17.658093], [-0.700009, 4.241735, 17.658093], [0.720134, 5.962594, 18.68955], [1.433165, 8.320682, 18.68955], [-1.418539, 5.31477, 19.758347], [-0.708406, 2.956682, 19.758347], [0.724321, 9.377063, 20.80102], [1.428978, 7.018975, 20.80102], [-1.415801, 3.22323, 0.540811], [-0.711144, 0.865142, 0.540811], [0.721583, 7.285523, 1.583484], [1.431716, 4.927435, 1.583484], [-1.419988, 1.921523, 2.652281], [-0.706957, 4.279611, 2.652281], [0.713186, 6.00047, 3.683738], [-2.840131, 3.642382, 3.683738], [2.873084, 5.354143, 4.779347], [-0.719785, 2.996055, 4.779347], [-0.716667, 5.572901, 15.574572], [-1.410278, 3.214813, 15.574572], [0.697778, 8.530559, 14.421093], [1.455522, 6.172471, 14.421093], [-1.410593, 3.227793, 13.262418], [3.563893, 5.585881, 13.262418], [0.733114, 7.253265, 12.284213], [-2.860058, 4.895177, 12.284213], [2.850842, 6.611504, 11.176826], [-0.697543, 4.253416, 11.176826], [0.71072, 5.988789, 10.165005], [-2.837665, 3.630701, 10.165005], [2.873236, 5.347028, 9.057618], [-0.719936, 2.98894, 9.057618], [-3.550715, 4.656324, 8.079413], [1.423771, 7.014412, 8.079413], [-1.442344, 4.069734, 6.920738], [-0.6846, 1.711646, 6.920738], [1.423455, 7.027392, 5.76726], [0.729844, 4.669304, 5.76726]]}}, {"cell": "(11-22) twin boundary with one H", "site": "interstitial, 6 neighbours at 1.83–1.94 Å and the next at 2.37", "energy_from_the_grain_eV": 0.166, "dft_version": "0.2.0", "k_mesh": [5, 5, 2], "energy_eV": -410535.3307998459, "stress_GPa": [[0.9231, 0.0603, -0.0025], [0.0603, 0.1735, -0.0626], [-0.0025, -0.0626, -0.1803]], "total_site_moment_bohr_magnetons": 151.85, "start_made_by": "relaxation in the learned potential PET-OMat", "start_angstrom": {"symbols": ["Co", "Co", "Co", "Co", "Co", "Co", "Co", "Co", "Co", "Co", "Co", "Co", "Co", "Co", "Co", "Co", "Co", "Co", "Co", "Co", "Co", "Co", "Co", "Co", "Co", "Co", "Co", "Co", "Co", "Co", "Co", "Co", "Co", "Co", "Co", "Co", "Co", "Co", "Co", "Co", "Co", "Co", "Co", "Co", "Co", "Co", "Co", "Co", "Co", "Co", "Co", "Co", "Co", "Co", "Co", "Co", "Co", "Co", "Co", "Co", "Co", "Co", "Co", "Co", "Co", "Co", "Co", "Co", "Co", "Co", "Co", "Co", "Co", "Co", "Co", "Co", "Co", "Co", "Co", "Co", "H"], "cell": [[4.280244, 4.716176, 0.0], [-4.280244, 4.716176, 0.0], [0.0, 0.786029, 21.322806]], "positions": [[0.735784, 2.535466, 16.568633], [1.423701, 4.893784, 16.568005], [-1.424077, 6.605221, 17.663371], [-0.696547, 8.963698, 17.662346], [-3.557155, 5.967892, 18.694039], [1.436513, 3.610492, 18.69352], [2.864701, 5.320211, 19.762154], [-0.704809, 7.678869, 19.761592], [0.727406, 4.666593, 20.804393], [-2.84748, 7.025032, 20.803413], [2.867581, 3.229209, 0.543384], [-0.707594, 5.587572, 0.542724], [0.724818, 2.575236, 1.584592], [-2.845433, 4.933806, 1.584434], [-1.416645, 6.644165, 2.653404], [3.576726, 4.28486, 2.653574], [0.716456, 1.289288, 3.684256], [1.442478, 3.64725, 3.684522], [-1.397368, 5.353264, 4.765491], [-0.715599, 7.718324, 4.781724], [3.566832, 5.579165, 15.58059], [-1.408304, 7.936119, 15.581222], [0.700617, 3.816416, 14.427687], [-2.823009, 6.174511, 14.428123], [-1.407486, 7.940344, 13.270137], [-0.714205, 5.583362, 13.26984], [0.735559, 2.536007, 12.293253], [1.424162, 4.893978, 12.292793], [-1.426506, 6.610282, 11.185682], [-0.694241, 8.966597, 11.185615], [0.713202, 1.269936, 10.173536], [1.444839, 3.627059, 10.172398], [-1.397848, 5.339674, 9.081708], [-0.716466, 7.703845, 9.065309], [0.731572, 4.651728, 8.087071], [1.425508, 2.306802, 8.096633], [2.838398, 4.071935, 6.925952], [-0.668364, 6.429324, 6.925379], [1.424851, 2.330266, 5.758332], [-3.556798, 4.666356, 5.760221], [0.735921, 7.251421, 16.568557], [-2.856538, 4.893736, 16.56795], [2.856265, 6.605069, 17.663428], [-0.696801, 4.24762, 17.662292], [0.72285, 5.967932, 18.694153], [1.436626, 8.326466, 18.693462], [-1.41546, 5.320086, 19.762291], [-0.704707, 2.962627, 19.761589], [0.727369, 9.382789, 20.803856], [1.432716, 7.025061, 20.803536], [-1.412687, 3.228984, 0.543456], [-0.707312, 0.871255, 0.542818], [0.724995, 7.291438, 1.584637], [1.435565, 4.934008, 1.584652], [-1.41593, 1.926321, 2.653551], [-0.703306, 4.286157, 2.653539], [0.718095, 6.00631, 3.684662], [-2.83678, 3.646234, 3.682584], [2.874704, 5.356237, 4.780773], [-0.716847, 2.996536, 4.778985], [-0.713404, 5.579113, 15.580481], [-1.408362, 3.219705, 15.581125], [0.700947, 8.532761, 14.428067], [1.457303, 6.174299, 14.427725], [-1.407426, 3.224183, 13.269899], [3.566311, 5.583145, 13.269814], [0.735829, 7.25209, 12.29352], [-2.856783, 4.894204, 12.292484], [2.854193, 6.608503, 11.185418], [-0.693859, 4.251704, 11.185462], [0.71472, 5.986533, 10.174038], [-2.834615, 3.626362, 10.174932], [2.875029, 5.341671, 9.067486], [-0.717598, 2.982836, 9.068381], [-3.558448, 4.644065, 8.096216], [1.424909, 7.005305, 8.086197], [-1.426467, 4.044447, 6.926132], [-0.693772, 1.709055, 6.925978], [1.423354, 7.028448, 5.771324], [0.733193, 4.673699, 5.768817], [-2.402773, 5.565501, 6.928944]]}, "relaxed_by_dft_angstrom": {"symbols": ["Co", "Co", "Co", "Co", "Co", "Co", "Co", "Co", "Co", "Co", "Co", "Co", "Co", "Co", "Co", "Co", "Co", "Co", "Co", "Co", "Co", "Co", "Co", "Co", "Co", "Co", "Co", "Co", "Co", "Co", "Co", "Co", "Co", "Co", "Co", "Co", "Co", "Co", "Co", "Co", "Co", "Co", "Co", "Co", "Co", "Co", "Co", "Co", "Co", "Co", "Co", "Co", "Co", "Co", "Co", "Co", "Co", "Co", "Co", "Co", "Co", "Co", "Co", "Co", "Co", "Co", "Co", "Co", "Co", "Co", "Co", "Co", "Co", "Co", "Co", "Co", "Co", "Co", "Co", "Co", "H"], "cell": [[4.280244, 4.716176, 0.0], [-4.280244, 4.716176, 0.0], [0.0, 0.786029, 21.322806]], "positions": [[0.737193, 2.524696, 16.567541], [1.423193, 4.882777, 16.567668], [-1.424831, 6.595499, 17.663353], [-0.69532, 8.953697, 17.662493], [-3.559226, 5.965207, 18.695179], [1.438632, 3.607348, 18.695235], [2.863693, 5.316581, 19.762867], [-0.704074, 7.675876, 19.763664], [0.72634, 4.664265, 20.803137], [-2.846995, 7.023218, 20.803543], [2.866724, 3.232182, 0.542798], [-0.707669, 5.590121, 0.542652], [0.722601, 2.579179, 1.583174], [-2.845355, 4.939375, 1.58431], [-1.418157, 6.647262, 2.649647], [3.577065, 4.288865, 2.651276], [0.71891, 1.294585, 3.688278], [1.441293, 3.65335, 3.683199], [-1.399842, 5.362354, 4.765316], [-0.721635, 7.726699, 4.781209], [3.566482, 5.569555, 15.58427], [-1.40685, 7.926931, 15.583514], [0.698978, 3.804637, 14.429859], [-2.821005, 6.163653, 14.429097], [-1.407712, 7.95031, 13.268205], [-0.714708, 5.591569, 13.268585], [0.735702, 2.53573, 12.295901], [1.421773, 4.894389, 12.295233], [-1.428946, 6.608432, 11.188326], [-0.693177, 8.965263, 11.187391], [0.714444, 1.273716, 10.169732], [1.445196, 3.632971, 10.175078], [-1.399381, 5.343431, 9.079196], [-0.719668, 7.708109, 9.063632], [0.734383, 4.647329, 8.091744], [1.417585, 2.311012, 8.097438], [2.83601, 4.072942, 6.924164], [-0.653235, 6.436211, 6.924329], [1.415716, 2.340346, 5.76411], [-3.559971, 4.664859, 5.757207], [0.736986, 7.241102, 16.567719], [-2.857111, 4.883051, 16.567058], [2.855405, 6.59584, 17.663177], [-0.695477, 4.237484, 17.662548], [0.721068, 5.965236, 18.694489], [1.438632, 8.324012, 18.695087], [-1.416077, 5.316755, 19.763408], [-0.70432, 2.9597, 19.763564], [0.726588, 9.380632, 20.803009], [1.433244, 7.022194, 20.802823], [-1.414208, 3.231377, 0.543036], [-0.707083, 0.873394, 0.541387], [0.724204, 7.293665, 1.580791], [1.435354, 4.937952, 1.584553], [-1.416513, 1.928401, 2.649537], [-0.704506, 4.292206, 2.652786], [0.717645, 6.013279, 3.684152], [-2.837716, 3.652219, 3.680856], [2.875682, 5.363145, 4.774365], [-0.720974, 3.006253, 4.774815], [-0.713808, 5.569488, 15.583824], [-1.406716, 3.210637, 15.582763], [0.699953, 8.521344, 14.43015], [1.459019, 6.162379, 14.429863], [-1.408679, 3.233405, 13.2671], [3.56627, 5.591401, 13.269526], [0.737098, 7.250707, 12.297908], [-2.858718, 4.895246, 12.294686], [2.853189, 6.606006, 11.187619], [-0.694282, 4.252673, 11.185339], [0.713859, 5.991934, 10.174014], [-2.834301, 3.632207, 10.175285], [2.876581, 5.342617, 9.069477], [-0.721642, 2.987094, 9.069397], [-3.557587, 4.635181, 8.093263], [1.426946, 7.005544, 8.088678], [-1.411836, 4.034512, 6.923716], [-0.703808, 1.709312, 6.923756], [1.42541, 7.040119, 5.767442], [0.735492, 4.679812, 5.763981], [-2.380628, 5.583806, 6.933767]]}}, {"cell": "(11-22) twin boundary with one H", "site": "interstitial, with like sites only 2.38 Å apart, 5 neighbours at 1.74–1.75 Å and the next at 2.66", "energy_from_the_grain_eV": 0.166, "dft_version": "0.2.0", "k_mesh": [5, 5, 2], "energy_eV": -410535.32950174477, "stress_GPa": [[0.6947, -0.0275, 0.0055], [-0.0275, -0.0746, -0.0538], [0.0055, -0.0538, -0.3575]], "total_site_moment_bohr_magnetons": 151.54, "start_made_by": "relaxation in the learned potential PET-OMat", "start_angstrom": {"symbols": ["Co", "Co", "Co", "Co", "Co", "Co", "Co", "Co", "Co", "Co", "Co", "Co", "Co", "Co", "Co", "Co", "Co", "Co", "Co", "Co", "Co", "Co", "Co", "Co", "Co", "Co", "Co", "Co", "Co", "Co", "Co", "Co", "Co", "Co", "Co", "Co", "Co", "Co", "Co", "Co", "Co", "Co", "Co", "Co", "Co", "Co", "Co", "Co", "Co", "Co", "Co", "Co", "Co", "Co", "Co", "Co", "Co", "Co", "Co", "Co", "Co", "Co", "Co", "Co", "Co", "Co", "Co", "Co", "Co", "Co", "Co", "Co", "Co", "Co", "Co", "Co", "Co", "Co", "Co", "Co", "H"], "cell": [[4.280244, 4.716176, 0.0], [-4.280244, 4.716176, 0.0], [0.0, 0.786029, 21.322806]], "positions": [[0.73651, 2.532151, 16.568848], [1.424877, 4.890929, 16.568338], [-1.423049, 6.601729, 17.663457], [-0.695552, 8.960513, 17.662368], [-3.556376, 5.965033, 18.69345], [1.437979, 3.607227, 18.692453], [2.865671, 5.317362, 19.76111], [-0.703476, 7.676048, 19.760412], [0.728449, 4.663944, 20.801691], [-2.845948, 7.022306, 20.80163], [2.869019, 3.225968, 0.54121], [-0.705643, 5.584531, 0.541011], [0.724962, 2.574815, 1.579784], [-2.843641, 4.93214, 1.580688], [-1.416318, 6.641663, 2.650519], [3.579444, 4.282902, 2.64933], [0.719536, 1.29156, 3.677582], [1.44362, 3.646939, 3.680143], [-1.401699, 5.35557, 4.777553], [-0.719641, 7.710926, 4.775146], [3.56767, 5.575172, 15.581383], [-1.40751, 7.93189, 15.582598], [0.701053, 3.815641, 14.430222], [-2.820807, 6.173, 14.429304], [-1.406902, 7.944238, 13.272202], [-0.711664, 5.58766, 13.27066], [0.735764, 2.540486, 12.297837], [1.425105, 4.896217, 12.29602], [-1.426801, 6.612777, 11.188145], [-0.691909, 8.969493, 11.18991], [0.716325, 1.275982, 10.179121], [1.445268, 3.631451, 10.177578], [-1.401802, 5.345049, 9.069905], [-0.720626, 7.700729, 9.071463], [0.730875, 4.650463, 8.086273], [1.433362, 2.303527, 8.08714], [2.833011, 4.072827, 6.925229], [-0.687192, 6.414728, 6.926224], [1.433131, 2.321857, 5.768859], [-3.5668, 4.710491, 5.735557], [0.736329, 7.248401, 16.568994], [-2.855436, 4.890872, 16.568504], [2.857082, 6.60191, 17.663525], [-0.695337, 4.244272, 17.662158], [0.724014, 5.964971, 18.69335], [1.437915, 8.323517, 18.692636], [-1.414525, 5.317382, 19.760947], [-0.703469, 2.959925, 19.760349], [0.728258, 9.380255, 20.801939], [1.433903, 7.022568, 20.801578], [-1.41199, 3.226398, 0.540687], [-0.706107, 0.868927, 0.540378], [0.726825, 7.28933, 1.582032], [1.437251, 4.930998, 1.580969], [-1.416187, 1.924046, 2.650862], [-0.704301, 4.281559, 2.650861], [0.713697, 6.001643, 3.67658], [-2.836245, 3.645659, 3.682098], [2.87622, 5.351245, 4.772852], [-0.709883, 2.994917, 4.776048], [-0.712711, 5.575024, 15.580955], [-1.407729, 3.215837, 15.582473], [0.700677, 8.532075, 14.429946], [1.458682, 6.173653, 14.429725], [-1.40794, 3.228868, 13.272153], [3.567555, 5.588538, 13.271719], [0.737644, 7.255246, 12.295584], [-2.856116, 4.89784, 12.296437], [2.854067, 6.611277, 11.187766], [-0.695596, 4.252171, 11.188378], [0.710576, 5.986608, 10.181551], [-2.834512, 3.63051, 10.175297], [2.876809, 5.340475, 9.074536], [-0.710075, 2.985233, 9.071183], [-3.567754, 4.689701, 8.117931], [1.435104, 6.977432, 8.118386], [-1.414261, 4.071246, 6.925838], [-0.672996, 1.711831, 6.926109], [1.434126, 6.995866, 5.738894], [0.73192, 4.667912, 5.769732], [1.187248, 8.230921, 6.924498]]}, "relaxed_by_dft_angstrom": {"symbols": ["Co", "Co", "Co", "Co", "Co", "Co", "Co", "Co", "Co", "Co", "Co", "Co", "Co", "Co", "Co", "Co", "Co", "Co", "Co", "Co", "Co", "Co", "Co", "Co", "Co", "Co", "Co", "Co", "Co", "Co", "Co", "Co", "Co", "Co", "Co", "Co", "Co", "Co", "Co", "Co", "Co", "Co", "Co", "Co", "Co", "Co", "Co", "Co", "Co", "Co", "Co", "Co", "Co", "Co", "Co", "Co", "Co", "Co", "Co", "Co", "Co", "Co", "Co", "Co", "Co", "Co", "Co", "Co", "Co", "Co", "Co", "Co", "Co", "Co", "Co", "Co", "Co", "Co", "Co", "Co", "H"], "cell": [[4.280244, 4.716176, 0.0], [-4.280244, 4.716176, 0.0], [0.0, 0.786029, 21.322806]], "positions": [[0.737118, 2.521385, 16.568391], [1.424222, 4.880064, 16.568444], [-1.424195, 6.592013, 17.662661], [-0.694282, 8.950695, 17.662627], [-3.558332, 5.962007, 18.694851], [1.440094, 3.603969, 18.693749], [2.864651, 5.313913, 19.762509], [-0.702802, 7.671936, 19.761955], [0.727045, 4.660933, 20.800378], [-2.845321, 7.019578, 20.801521], [2.868176, 3.229101, 0.540357], [-0.705254, 5.58709, 0.542134], [0.724042, 2.578749, 1.580086], [-2.842699, 4.934928, 1.580969], [-1.416862, 6.647833, 2.64781], [3.580089, 4.282946, 2.646436], [0.721206, 1.295357, 3.677281], [1.444726, 3.654191, 3.68048], [-1.398189, 5.367055, 4.772427], [-0.71809, 7.721273, 4.781164], [3.567276, 5.564936, 15.584196], [-1.406288, 7.922681, 15.585664], [0.700351, 3.803983, 14.432816], [-2.818827, 6.162341, 14.431706], [-1.405482, 7.952861, 13.271407], [-0.711408, 5.595601, 13.267473], [0.738037, 2.540528, 12.300245], [1.423028, 4.894601, 12.299515], [-1.427342, 6.614287, 11.189773], [-0.690853, 8.965339, 11.19069], [0.716097, 1.280619, 10.181484], [1.447232, 3.638257, 10.177063], [-1.397871, 5.352164, 9.071742], [-0.719317, 7.707546, 9.062923], [0.723768, 4.652766, 8.08983], [1.431573, 2.302852, 8.091541], [2.816655, 4.091708, 6.92426], [-0.709163, 6.413332, 6.923589], [1.43084, 2.329364, 5.763617], [-3.562783, 4.718977, 5.738383], [0.737083, 7.237582, 16.56749], [-2.856275, 4.879876, 16.567755], [2.855972, 6.592258, 17.662893], [-0.694333, 4.234818, 17.662744], [0.721825, 5.96256, 18.694277], [1.440012, 8.320688, 18.694526], [-1.415419, 5.314577, 19.763111], [-0.702666, 2.955573, 19.761628], [0.72723, 9.378235, 20.802242], [1.434373, 7.018686, 20.800579], [-1.413155, 3.228, 0.539021], [-0.705589, 0.870943, 0.540528], [0.726246, 7.293522, 1.580108], [1.436891, 4.932334, 1.578366], [-1.417703, 1.925936, 2.648212], [-0.705408, 4.280563, 2.646398], [0.711871, 6.007972, 3.672301], [-2.83951, 3.650415, 3.687726], [2.878116, 5.359307, 4.768407], [-0.711523, 2.999106, 4.767923], [-0.712911, 5.564154, 15.582908], [-1.406537, 3.206357, 15.585914], [0.700382, 8.521202, 14.431339], [1.460701, 6.161908, 14.432046], [-1.406815, 3.236098, 13.272501], [3.568756, 5.59569, 13.26947], [0.739389, 7.254903, 12.298833], [-2.856164, 4.896251, 12.297557], [2.85195, 6.608449, 11.190387], [-0.69544, 4.246779, 11.191082], [0.708262, 5.994083, 10.183188], [-2.835295, 3.635266, 10.169669], [2.874309, 5.346119, 9.075566], [-0.712928, 2.983077, 9.074865], [-3.566095, 4.697078, 8.124679], [1.433041, 6.97002, 8.107131], [-1.408175, 4.071508, 6.92387], [-0.668276, 1.714764, 6.924151], [1.437588, 6.988826, 5.740474], [0.724638, 4.680548, 5.766068], [1.221726, 8.249202, 6.926707]]}}, {"cell": "(11-22) twin boundary with one H", "site": "interstitial, 6 neighbours at 1.77–1.82 Å and the next at 3.02", "energy_from_the_grain_eV": 0.172, "dft_version": "0.2.0", "k_mesh": [5, 5, 2], "energy_eV": -410535.3238012249, "stress_GPa": [[0.687, -0.0214, -0.0133], [-0.0214, 0.0233, 0.0381], [-0.0133, 0.0381, -0.3896]], "total_site_moment_bohr_magnetons": 151.59, "start_made_by": "relaxation in the learned potential PET-OMat", "start_angstrom": {"symbols": ["Co", "Co", "Co", "Co", "Co", "Co", "Co", "Co", "Co", "Co", "Co", "Co", "Co", "Co", "Co", "Co", "Co", "Co", "Co", "Co", "Co", "Co", "Co", "Co", "Co", "Co", "Co", "Co", "Co", "Co", "Co", "Co", "Co", "Co", "Co", "Co", "Co", "Co", "Co", "Co", "Co", "Co", "Co", "Co", "Co", "Co", "Co", "Co", "Co", "Co", "Co", "Co", "Co", "Co", "Co", "Co", "Co", "Co", "Co", "Co", "Co", "Co", "Co", "Co", "Co", "Co", "Co", "Co", "Co", "Co", "Co", "Co", "Co", "Co", "Co", "Co", "Co", "Co", "Co", "Co", "H"], "cell": [[4.280244, 4.716176, 0.0], [-4.280244, 4.716176, 0.0], [0.0, 0.786029, 21.322806]], "positions": [[0.729991, 2.534251, 16.573021], [1.419822, 4.885654, 16.568763], [-1.424335, 6.590744, 17.67237], [-0.711382, 8.960156, 17.687965], [-3.556148, 5.962449, 18.70716], [1.435574, 3.599776, 18.702242], [2.864982, 5.307737, 19.770955], [-0.705172, 7.666293, 19.771154], [0.727409, 4.654578, 20.812749], [-2.847125, 7.014118, 20.813164], [2.86802, 3.217704, 0.551985], [-0.706878, 5.575784, 0.551361], [0.724767, 2.56487, 1.593058], [-2.844258, 4.923107, 1.592695], [-1.416546, 6.63315, 2.660649], [3.577842, 4.275722, 2.660015], [0.716763, 1.279948, 3.691085], [1.445236, 3.638591, 3.690134], [-1.403033, 5.3515, 4.785373], [-0.715164, 7.709949, 4.784336], [3.54777, 5.607701, 15.565605], [-1.445162, 7.893725, 15.570874], [0.698214, 3.820366, 14.420196], [-2.820555, 6.183156, 14.41745], [-1.412913, 7.956429, 13.255321], [-0.711165, 5.602856, 13.262847], [0.737662, 2.549917, 12.27957], [1.422496, 4.907833, 12.282497], [-1.424187, 6.623153, 11.174194], [-0.692113, 8.98137, 11.174001], [0.715329, 1.283887, 10.164016], [1.447715, 3.64206, 10.164368], [-1.40245, 5.356528, 9.058041], [-0.715097, 7.715402, 9.057868], [0.734774, 4.66679, 8.080575], [1.427754, 2.308589, 8.081479], [2.841904, 4.072608, 6.923511], [-0.679432, 6.430779, 6.923658], [1.428537, 2.307142, 5.771543], [-3.546484, 4.664408, 5.771219], [0.750511, 7.213089, 16.577571], [-2.826092, 4.912885, 16.582315], [2.854836, 6.599259, 17.674101], [-0.695893, 4.236724, 17.67077], [0.724108, 5.956347, 18.70251], [1.436828, 8.317192, 18.705507], [-1.415181, 5.309242, 19.771486], [-0.706391, 2.952944, 19.771905], [0.727749, 9.371729, 20.81311], [1.432501, 7.013335, 20.81187], [-1.412957, 3.21782, 0.552453], [-0.707134, 0.860233, 0.550947], [0.724675, 7.280431, 1.592937], [1.436372, 4.923095, 1.592143], [-1.416458, 1.916927, 2.660642], [-0.702454, 4.27585, 2.660152], [0.71676, 5.99606, 3.69081], [-2.835194, 3.638494, 3.690095], [2.87744, 5.351338, 4.785343], [-0.715145, 2.993996, 4.78431], [-0.710346, 5.558777, 15.57568], [-1.40192, 3.210857, 15.577322], [0.710944, 8.539419, 14.385107], [1.461748, 6.17739, 14.416967], [-1.405573, 3.240388, 13.260207], [3.567784, 5.604753, 13.250302], [0.736912, 7.264347, 12.280603], [-2.852939, 4.907907, 12.280356], [2.853954, 6.623232, 11.172808], [-0.692915, 4.264972, 11.17687], [0.715036, 5.998896, 10.163348], [-2.833356, 3.641937, 10.164047], [2.878063, 5.356825, 9.056922], [-0.715077, 2.999839, 9.058001], [-3.545602, 4.667059, 8.080734], [1.427671, 7.024951, 8.080894], [-1.438438, 4.072752, 6.923792], [-0.679316, 1.714873, 6.923507], [1.428816, 7.02303, 5.771125], [0.733612, 4.664813, 5.771037], [0.018999, 8.786602, 16.027307]]}, "relaxed_by_dft_angstrom": {"symbols": ["Co", "Co", "Co", "Co", "Co", "Co", "Co", "Co", "Co", "Co", "Co", "Co", "Co", "Co", "Co", "Co", "Co", "Co", "Co", "Co", "Co", "Co", "Co", "Co", "Co", "Co", "Co", "Co", "Co", "Co", "Co", "Co", "Co", "Co", "Co", "Co", "Co", "Co", "Co", "Co", "Co", "Co", "Co", "Co", "Co", "Co", "Co", "Co", "Co", "Co", "Co", "Co", "Co", "Co", "Co", "Co", "Co", "Co", "Co", "Co", "Co", "Co", "Co", "Co", "Co", "Co", "Co", "Co", "Co", "Co", "Co", "Co", "Co", "Co", "Co", "Co", "Co", "Co", "Co", "Co", "H"], "cell": [[4.280244, 4.716176, 0.0], [-4.280244, 4.716176, 0.0], [0.0, 0.786029, 21.322806]], "positions": [[0.729816, 2.523525, 16.576114], [1.420876, 4.87867, 16.573248], [-1.42126, 6.583669, 17.671783], [-0.7113, 8.952907, 17.686539], [-3.555066, 5.955417, 18.707514], [1.43566, 3.595526, 18.707779], [2.867154, 5.297204, 19.768681], [-0.702555, 7.660008, 19.775281], [0.72751, 4.65092, 20.812829], [-2.845476, 7.012331, 20.816671], [2.867707, 3.219546, 0.551667], [-0.705913, 5.576811, 0.552439], [0.724081, 2.567057, 1.591775], [-2.843765, 4.925576, 1.591787], [-1.41844, 6.63435, 2.658228], [3.579801, 4.27747, 2.658575], [0.71585, 1.288802, 3.690753], [1.446001, 3.647237, 3.690375], [-1.40273, 5.360561, 4.78564], [-0.716217, 7.718661, 4.784906], [3.54393, 5.601481, 15.567161], [-1.447302, 7.871123, 15.564684], [0.699094, 3.819362, 14.418202], [-2.821275, 6.180991, 14.418676], [-1.407235, 7.969715, 13.25066], [-0.719165, 5.615315, 13.26263], [0.738671, 2.547762, 12.281316], [1.418218, 4.906477, 12.285121], [-1.426659, 6.620836, 11.17318], [-0.691626, 8.977518, 11.174421], [0.712334, 1.290261, 10.161261], [1.448056, 3.64752, 10.163269], [-1.40239, 5.358578, 9.054253], [-0.716427, 7.716963, 9.053082], [0.734262, 4.663211, 8.082317], [1.427804, 2.30547, 8.082675], [2.840586, 4.08475, 6.921814], [-0.678852, 6.443152, 6.922341], [1.428113, 2.315119, 5.768071], [-3.54678, 4.672606, 5.768132], [0.755038, 7.20731, 16.576379], [-2.823116, 4.907976, 16.587774], [2.858444, 6.589598, 17.677004], [-0.692729, 4.230405, 17.674215], [0.725212, 5.946768, 18.704205], [1.436343, 8.315197, 18.707994], [-1.4143, 5.300934, 19.770187], [-0.705453, 2.947754, 19.774268], [0.728337, 9.366437, 20.812674], [1.434521, 7.00969, 20.812701], [-1.413411, 3.219599, 0.552747], [-0.705843, 0.863074, 0.551998], [0.724337, 7.282389, 1.590531], [1.437206, 4.926203, 1.591845], [-1.418273, 1.918439, 2.65911], [-0.70032, 4.277832, 2.659772], [0.715801, 6.005261, 3.690454], [-2.834506, 3.647158, 3.690017], [2.877621, 5.360539, 4.785405], [-0.716083, 3.002523, 4.785614], [-0.706741, 5.550438, 15.581922], [-1.400352, 3.200632, 15.57827], [0.718454, 8.542113, 14.390918], [1.453455, 6.172374, 14.416438], [-1.402479, 3.246683, 13.259645], [3.564577, 5.610376, 13.24621], [0.737975, 7.264232, 12.279758], [-2.856503, 4.906793, 12.281394], [2.851717, 6.62075, 11.171291], [-0.693307, 4.261187, 11.178552], [0.712352, 6.003873, 10.162186], [-2.832131, 3.647815, 10.161344], [2.878135, 5.358418, 9.053344], [-0.716226, 3.001723, 9.054491], [-3.545896, 4.663507, 8.082479], [1.427984, 7.020702, 8.083465], [-1.439583, 4.084853, 6.922314], [-0.678988, 1.726965, 6.922583], [1.428138, 7.031643, 5.768519], [0.733237, 4.673023, 5.767769], [0.012168, 8.753746, 16.033341]]}}, {"cell": "clean (10-13) twin boundary", "dft_version": "0.2.0", "k_mesh": [5, 4, 2], "energy_eV": -492624.10364061885, "stress_GPa": [[1.2645, -0.041, 0.0491], [-0.041, -0.2056, 0.6245], [0.0491, 0.6245, -1.3736]], "total_site_moment_bohr_magnetons": 182.85, "start_made_by": "relaxation in the learned potential PET-OMat", "start_angstrom": {"symbols": ["Co", "Co", "Co", "Co", "Co", "Co", "Co", "Co", "Co", "Co", "Co", "Co", "Co", "Co", "Co", "Co", "Co", "Co", "Co", "Co", "Co", "Co", "Co", "Co", "Co", "Co", "Co", "Co", "Co", "Co", "Co", "Co", "Co", "Co", "Co", "Co", "Co", "Co", "Co", "Co", "Co", "Co", "Co", "Co", "Co", "Co", "Co", "Co", "Co", "Co", "Co", "Co", "Co", "Co", "Co", "Co", "Co", "Co", "Co", "Co", "Co", "Co", "Co", "Co", "Co", "Co", "Co", "Co", "Co", "Co", "Co", "Co", "Co", "Co", "Co", "Co", "Co", "Co", "Co", "Co", "Co", "Co", "Co", "Co", "Co", "Co", "Co", "Co", "Co", "Co", "Co", "Co", "Co", "Co", "Co", "Co"], "cell": [[7.4136, -0.0, -0.0], [-1.2356, 7.573413, -0.0], [-1.215007, 3.408036, 18.323157]], "positions": [[-0.071308, 6.622977, 14.481164], [2.400143, 10.134631, 14.23582], [1.165683, 8.470798, 15.61734], [-0.070311, 4.372035, 15.399248], [2.402095, 10.296046, 16.721732], [1.16606, 6.199172, 16.549107], [-0.068477, 4.54036, 17.865821], [-0.068237, 8.03134, 17.679883], [2.383431, 2.960263, 0.669732], [2.383671, 6.451243, 0.483794], [1.149134, 4.792431, 1.800508], [-0.086902, 0.695556, 1.627882], [2.385504, 6.619567, 2.950367], [1.149511, 2.520805, 2.732275], [-0.084949, 0.856972, 4.113794], [2.386501, 4.368625, 3.86845], [3.635179, 8.303129, 13.210129], [1.162331, 4.779273, 13.293184], [-0.075213, 2.949952, 12.064503], [-0.074289, 6.498415, 12.054003], [1.15883, 4.775444, 10.830948], [1.159183, 8.288173, 10.879035], [2.392717, 6.615387, 9.615849], [1.15929, 2.550564, 9.904503], [1.155904, 8.441039, 8.445111], [-0.077523, 4.376215, 8.733765], [1.156011, 2.70343, 7.470579], [1.156364, 6.216159, 7.518666], [2.389483, 4.493188, 6.295611], [2.390407, 8.041651, 6.285111], [1.152863, 6.21233, 5.05643], [1.151215, 2.688474, 5.139485], [2.399892, 6.622977, 14.481164], [4.871343, 10.134631, 14.23582], [3.636883, 8.470798, 15.61734], [2.400889, 4.372035, 15.399248], [4.873295, 10.296046, 16.721732], [3.63726, 6.199172, 16.549107], [2.402723, 4.54036, 17.865821], [2.402963, 8.03134, 17.679883], [4.854631, 2.960263, 0.669732], [4.854871, 6.451243, 0.483794], [3.620334, 4.792431, 1.800508], [2.384298, 0.695556, 1.627882], [4.856704, 6.619567, 2.950367], [3.620711, 2.520805, 2.732275], [2.386251, 0.856972, 4.113794], [4.857701, 4.368625, 3.86845], [-1.307221, 8.303129, 13.210129], [3.633531, 4.779273, 13.293184], [2.395987, 2.949952, 12.064503], [2.396911, 6.498415, 12.054003], [3.63003, 4.775444, 10.830948], [3.630383, 8.288173, 10.879035], [4.863917, 6.615387, 9.615849], [3.63049, 2.550564, 9.904503], [3.627104, 8.441039, 8.445111], [2.393677, 4.376215, 8.733765], [3.627211, 2.70343, 7.470579], [3.627564, 6.216159, 7.518666], [4.860683, 4.493188, 6.295611], [4.861607, 8.041651, 6.285111], [3.624063, 6.21233, 5.05643], [3.622415, 2.688474, 5.139485], [4.871092, 6.622977, 14.481164], [-0.071057, 10.134631, 14.23582], [-1.305517, 8.470798, 15.61734], [4.872089, 4.372035, 15.399248], [-0.069105, 10.296046, 16.721732], [-1.30514, 6.199172, 16.549107], [4.873923, 4.54036, 17.865821], [4.874163, 8.03134, 17.679883], [-0.087769, 2.960263, 0.669732], [-0.087529, 6.451243, 0.483794], [6.091534, 4.792431, 1.800508], [4.855498, 0.695556, 1.627882], [-0.085696, 6.619567, 2.950367], [6.091911, 2.520805, 2.732275], [4.857451, 0.856972, 4.113794], [-0.084699, 4.368625, 3.86845], [1.163979, 8.303129, 13.210129], [6.104731, 4.779273, 13.293184], [4.867187, 2.949952, 12.064503], [4.868111, 6.498415, 12.054003], [6.10123, 4.775444, 10.830948], [-1.312017, 8.288173, 10.879035], [-0.078483, 6.615387, 9.615849], [6.10169, 2.550564, 9.904503], [-1.315296, 8.441039, 8.445111], [4.864877, 4.376215, 8.733765], [6.098411, 2.70343, 7.470579], [6.098764, 6.216159, 7.518666], [-0.081717, 4.493188, 6.295611], [-0.080793, 8.041651, 6.285111], [6.095263, 6.21233, 5.05643], [6.093615, 2.688474, 5.139485]]}, "relaxed_by_dft_angstrom": {"symbols": ["Co", "Co", "Co", "Co", "Co", "Co", "Co", "Co", "Co", "Co", "Co", "Co", "Co", "Co", "Co", "Co", "Co", "Co", "Co", "Co", "Co", "Co", "Co", "Co", "Co", "Co", "Co", "Co", "Co", "Co", "Co", "Co", "Co", "Co", "Co", "Co", "Co", "Co", "Co", "Co", "Co", "Co", "Co", "Co", "Co", "Co", "Co", "Co", "Co", "Co", "Co", "Co", "Co", "Co", "Co", "Co", "Co", "Co", "Co", "Co", "Co", "Co", "Co", "Co", "Co", "Co", "Co", "Co", "Co", "Co", "Co", "Co", "Co", "Co", "Co", "Co", "Co", "Co", "Co", "Co", "Co", "Co", "Co", "Co", "Co", "Co", "Co", "Co", "Co", "Co", "Co", "Co", "Co", "Co", "Co", "Co"], "cell": [[7.4136, 0.0, 0.0], [-1.2356, 7.573413, 0.0], [-1.215007, 3.408036, 18.323157]], "positions": [[-0.06932, 6.64885, 14.47396], [2.400984, 10.188951, 14.239893], [1.166637, 8.493924, 15.610114], [-0.069882, 4.396785, 15.414468], [2.402877, 10.306472, 16.720107], [1.166482, 6.215333, 16.553379], [-0.067511, 4.54457, 17.866509], [-0.068581, 8.035026, 17.674411], [2.383775, 2.956576, 0.675203], [2.382705, 6.447033, 0.483105], [1.148712, 4.776269, 1.796236], [-0.087683, 0.68513, 1.629508], [2.385076, 6.594818, 2.935146], [1.148557, 2.497679, 2.739501], [-0.08579, 0.802652, 4.109722], [2.384514, 4.342753, 3.875654], [3.637808, 8.35349, 13.205769], [1.164238, 4.825351, 13.292336], [-0.073833, 2.960245, 12.063854], [-0.073758, 6.544958, 12.053278], [1.159217, 4.806254, 10.841246], [1.15712, 8.32475, 10.874947], [2.392562, 6.612077, 9.636264], [1.158405, 2.586865, 9.895426], [1.156789, 8.404738, 8.454189], [-0.077368, 4.379525, 8.713351], [1.158074, 2.666853, 7.474667], [1.155977, 6.185349, 7.508368], [2.388952, 4.446644, 6.296336], [2.389027, 8.031358, 6.285761], [1.150956, 6.166251, 5.057279], [1.148586, 2.638112, 5.143846], [2.40188, 6.64885, 14.47396], [4.872184, 10.188951, 14.239893], [3.637837, 8.493924, 15.610114], [2.401318, 4.396785, 15.414468], [4.874077, 10.306472, 16.720107], [3.637682, 6.215333, 16.553379], [2.403689, 4.54457, 17.866509], [2.402619, 8.035026, 17.674411], [4.854975, 2.956576, 0.675203], [4.853905, 6.447033, 0.483105], [3.619912, 4.776269, 1.796236], [2.383517, 0.68513, 1.629508], [4.856276, 6.594818, 2.935146], [3.619757, 2.497679, 2.739501], [2.38541, 0.802652, 4.109722], [4.855714, 4.342753, 3.875654], [-1.304592, 8.35349, 13.205769], [3.635438, 4.825351, 13.292336], [2.397367, 2.960245, 12.063854], [2.397442, 6.544958, 12.053278], [3.630417, 4.806254, 10.841246], [3.62832, 8.32475, 10.874947], [4.863762, 6.612077, 9.636264], [3.629605, 2.586865, 9.895426], [3.627989, 8.404738, 8.454189], [2.393832, 4.379525, 8.713351], [3.629274, 2.666853, 7.474667], [3.627177, 6.185349, 7.508368], [4.860152, 4.446644, 6.296336], [4.860227, 8.031358, 6.285761], [3.622156, 6.166251, 5.057279], [3.619786, 2.638112, 5.143846], [4.87308, 6.64885, 14.47396], [-0.070216, 10.188951, 14.239893], [-1.304563, 8.493924, 15.610114], [4.872518, 4.396785, 15.414468], [-0.068323, 10.306472, 16.720107], [-1.304718, 6.215333, 16.553379], [4.874889, 4.54457, 17.866509], [4.873819, 8.035026, 17.674411], [-0.087425, 2.956576, 0.675203], [-0.088495, 6.447033, 0.483105], [6.091112, 4.776269, 1.796236], [4.854717, 0.68513, 1.629508], [-0.086124, 6.594818, 2.935146], [6.090957, 2.497679, 2.739501], [4.85661, 0.802652, 4.109722], [-0.086686, 4.342753, 3.875654], [1.166608, 8.35349, 13.205769], [6.106638, 4.825351, 13.292336], [4.868567, 2.960245, 12.063854], [4.868642, 6.544958, 12.053278], [6.101617, 4.806254, 10.841246], [-1.31408, 8.32475, 10.874947], [-0.078638, 6.612077, 9.636264], [6.100805, 2.586865, 9.895426], [-1.314411, 8.404738, 8.454189], [4.865032, 4.379525, 8.713351], [6.100474, 2.666853, 7.474667], [6.098377, 6.185349, 7.508368], [-0.082248, 4.446644, 6.296336], [-0.082173, 8.031358, 6.285761], [6.093356, 6.166251, 5.057279], [6.090986, 2.638112, 5.143846]]}}, {"cell": "(10-13) twin boundary with one H", "site": "interstitial, with like sites only 2.47 Å apart, 6 neighbours at 1.77–1.86 Å and the next at 3.00", "energy_from_the_grain_eV": 0.167, "dft_version": "0.2.0", "k_mesh": [5, 4, 2], "energy_eV": -492639.89007157896, "stress_GPa": [[0.6746, -0.0482, 0.0358], [-0.0482, -0.6087, 0.5968], [0.0358, 0.5968, -1.7413]], "total_site_moment_bohr_magnetons": 181.97, "start_made_by": "relaxation in the learned potential PET-OMat", "start_angstrom": {"symbols": ["Co", "Co", "Co", "Co", "Co", "Co", "Co", "Co", "Co", "Co", "Co", "Co", "Co", "Co", "Co", "Co", "Co", "Co", "Co", "Co", "Co", "Co", "Co", "Co", "Co", "Co", "Co", "Co", "Co", "Co", "Co", "Co", "Co", "Co", "Co", "Co", "Co", "Co", "Co", "Co", "Co", "Co", "Co", "Co", "Co", "Co", "Co", "Co", "Co", "Co", "Co", "Co", "Co", "Co", "Co", "Co", "Co", "Co", "Co", "Co", "Co", "Co", "Co", "Co", "Co", "Co", "Co", "Co", "Co", "Co", "Co", "Co", "Co", "Co", "Co", "Co", "Co", "Co", "Co", "Co", "Co", "Co", "Co", "Co", "Co", "Co", "Co", "Co", "Co", "Co", "Co", "Co", "Co", "Co", "Co", "Co", "H"], "cell": [[7.4136, 0.0, 0.0], [-1.2356, 7.573413, 0.0], [-1.215007, 3.408036, 18.323157]], "positions": [[-0.067102, 6.653182, 14.47958], [2.402754, 10.192743, 14.245212], [1.167926, 8.498192, 15.614892], [-0.068365, 4.400712, 15.418564], [2.404159, 10.310401, 16.72318], [1.168456, 6.219183, 16.556973], [-0.066212, 4.548705, 17.867508], [-0.066936, 8.038848, 17.67802], [2.385548, 2.961715, 0.67606], [2.383637, 6.451613, 0.485037], [1.149815, 4.77938, 1.799914], [-0.088895, 0.69257, 1.6262], [2.391595, 6.598138, 2.933776], [1.149549, 2.506846, 2.739816], [-0.116506, 0.839452, 4.098135], [2.387292, 4.344314, 3.878824], [3.640422, 8.357566, 13.210967], [1.165768, 4.82931, 13.298333], [-0.073134, 2.964887, 12.070418], [-0.0733, 6.548415, 12.060224], [1.159667, 4.810425, 10.848006], [1.155184, 8.328741, 10.883747], [2.392256, 6.615006, 9.644334], [1.15825, 2.589684, 9.903225], [1.158712, 8.408085, 8.464787], [-0.077323, 4.382842, 8.722704], [1.158744, 2.672042, 7.483811], [1.157179, 6.187425, 7.521596], [2.39066, 4.448502, 6.306846], [2.395416, 8.034414, 6.296431], [1.181551, 6.141927, 5.070625], [1.146908, 2.652583, 5.151748], [2.40418, 6.653451, 14.479085], [4.873993, 10.192728, 14.245204], [3.639451, 8.498344, 15.614044], [2.402789, 4.400821, 15.418752], [4.875265, 10.310616, 16.723399], [3.639617, 6.219637, 16.556158], [2.405585, 4.548571, 17.86855], [2.40427, 8.039375, 17.676674], [4.855513, 2.961071, 0.675374], [4.854589, 6.451848, 0.485106], [3.620212, 4.780012, 1.797034], [2.386254, 0.691951, 1.626397], [4.850013, 6.598847, 2.934166], [3.623349, 2.50405, 2.740845], [2.416158, 0.839053, 4.097541], [4.852668, 4.346659, 3.879349], [-1.301685, 8.35739, 13.21243], [3.636851, 4.829465, 13.29871], [2.397972, 2.964401, 12.070675], [2.397818, 6.548476, 12.059872], [3.630782, 4.80984, 10.849192], [3.62614, 8.328557, 10.882081], [4.862948, 6.615231, 9.644361], [3.629778, 2.589976, 9.903758], [3.62858, 8.40714, 8.462511], [2.395484, 4.381356, 8.722429], [3.629903, 2.667375, 7.483298], [3.626601, 6.188071, 7.517398], [4.85673, 4.451055, 6.308566], [4.853233, 8.034592, 6.296363], [3.621775, 6.169511, 5.062825], [3.621433, 2.646669, 5.15305], [4.875439, 6.653591, 14.479115], [-0.068427, 10.192757, 14.245452], [-1.302956, 8.498222, 15.615206], [4.874164, 4.401005, 15.418547], [-0.06714, 10.310487, 16.723563], [-1.302931, 6.219274, 16.557329], [4.875604, 4.54851, 17.868455], [4.874624, 8.039574, 17.677233], [-0.087546, 2.962543, 0.676601], [-0.08783, 6.449637, 0.48631], [6.089653, 4.779282, 1.799158], [4.855512, 0.691336, 1.63149], [-0.086457, 6.589197, 2.913914], [6.088028, 2.505226, 2.741808], [4.856347, 0.807396, 4.116719], [-0.088247, 4.338067, 3.880245], [1.169208, 8.357112, 13.212474], [6.108038, 4.829378, 13.298403], [4.8694, 2.964613, 12.070807], [4.86905, 6.548525, 12.060048], [6.101989, 4.810876, 10.848035], [-1.316531, 8.328664, 10.883652], [-0.079185, 6.616827, 9.644876], [6.100378, 2.590477, 9.904237], [-1.316051, 8.408961, 8.464811], [4.864894, 4.38127, 8.722399], [6.100551, 2.669958, 7.483346], [6.096592, 6.188399, 7.521728], [-0.083932, 4.449754, 6.307942], [-0.082299, 8.044939, 6.327375], [6.061903, 6.142833, 5.07091], [6.084033, 2.646945, 5.154554], [-0.082654, 7.342836, 4.623921]]}, "relaxed_by_dft_angstrom": {"symbols": ["Co", "Co", "Co", "Co", "Co", "Co", "Co", "Co", "Co", "Co", "Co", "Co", "Co", "Co", "Co", "Co", "Co", "Co", "Co", "Co", "Co", "Co", "Co", "Co", "Co", "Co", "Co", "Co", "Co", "Co", "Co", "Co", "Co", "Co", "Co", "Co", "Co", "Co", "Co", "Co", "Co", "Co", "Co", "Co", "Co", "Co", "Co", "Co", "Co", "Co", "Co", "Co", "Co", "Co", "Co", "Co", "Co", "Co", "Co", "Co", "Co", "Co", "Co", "Co", "Co", "Co", "Co", "Co", "Co", "Co", "Co", "Co", "Co", "Co", "Co", "Co", "Co", "Co", "Co", "Co", "Co", "Co", "Co", "Co", "Co", "Co", "Co", "Co", "Co", "Co", "Co", "Co", "Co", "Co", "Co", "Co", "H"], "cell": [[7.4136, 0.0, 0.0], [-1.2356, 7.573413, 0.0], [-1.215007, 3.408036, 18.323157]], "positions": [[-0.06679, 6.647193, 14.479681], [2.402739, 10.188803, 14.246262], [1.16766, 8.49453, 15.613972], [-0.068501, 4.397877, 15.421182], [2.404358, 10.308493, 16.720275], [1.167835, 6.216257, 16.560355], [-0.066382, 4.548355, 17.865371], [-0.067372, 8.036529, 17.679019], [2.38548, 2.959836, 0.675262], [2.384074, 6.449669, 0.485863], [1.151135, 4.780898, 1.793758], [-0.088584, 0.690287, 1.630067], [2.390637, 6.599996, 2.928807], [1.149478, 2.505752, 2.741958], [-0.118261, 0.845959, 4.101695], [2.388045, 4.346238, 3.877451], [3.641702, 8.350594, 13.214537], [1.166463, 4.822021, 13.295449], [-0.072497, 2.9581, 12.07033], [-0.073492, 6.543801, 12.061221], [1.159237, 4.804191, 10.851679], [1.153725, 8.32562, 10.882147], [2.392341, 6.615916, 9.646422], [1.156838, 2.589053, 9.900837], [1.158998, 8.410189, 8.462507], [-0.07774, 4.389119, 8.723992], [1.160588, 2.682221, 7.48961], [1.15699, 6.197014, 7.517821], [2.392307, 4.457756, 6.307282], [2.393393, 8.043425, 6.297634], [1.183593, 6.144812, 5.06996], [1.148018, 2.666647, 5.147528], [2.404092, 6.647851, 14.479549], [4.874335, 10.18866, 14.246405], [3.639328, 8.494824, 15.613086], [2.402338, 4.397393, 15.422285], [4.875598, 10.309552, 16.720875], [3.639017, 6.217568, 16.558245], [2.406288, 4.546915, 17.865621], [2.40419, 8.037981, 17.677331], [4.855503, 2.96008, 0.673188], [4.854107, 6.450355, 0.485635], [3.620134, 4.780117, 1.793206], [2.38537, 0.68903, 1.630001], [4.851283, 6.601266, 2.927926], [3.622021, 2.50321, 2.742564], [2.417139, 0.844589, 4.101341], [4.852631, 4.34987, 3.875452], [-1.300442, 8.350554, 13.215161], [3.637178, 4.821879, 13.296066], [2.398205, 2.958188, 12.070435], [2.39793, 6.543994, 12.061519], [3.630563, 4.803825, 10.853179], [3.625056, 8.325576, 10.88127], [4.862896, 6.614784, 9.645544], [3.627562, 2.591045, 9.904903], [3.629687, 8.415308, 8.46707], [2.394938, 4.38871, 8.724075], [3.630399, 2.675868, 7.488184], [3.62679, 6.200549, 7.512666], [4.856982, 4.460769, 6.308091], [4.854674, 8.044856, 6.297593], [3.621165, 6.179593, 5.066812], [3.622716, 2.657642, 5.152646], [4.875708, 6.64754, 14.479333], [-0.068193, 10.188719, 14.246508], [-1.303243, 8.494243, 15.613924], [4.873982, 4.397609, 15.422177], [-0.067419, 10.30931, 16.720771], [-1.303318, 6.216302, 16.560473], [4.874601, 4.547738, 17.866104], [4.874329, 8.038129, 17.677399], [-0.087809, 2.96116, 0.675564], [-0.088176, 6.447463, 0.49044], [6.089336, 4.780522, 1.79329], [4.855047, 0.689546, 1.63624], [-0.085855, 6.59364, 2.914362], [6.089292, 2.504371, 2.743538], [4.85669, 0.811587, 4.115755], [-0.08785, 4.341643, 3.877593], [1.170367, 8.350536, 13.214974], [6.108705, 4.821794, 13.295313], [4.869769, 2.958605, 12.07142], [4.868989, 6.544084, 12.061764], [6.101228, 4.804673, 10.851501], [-1.317951, 8.325486, 10.882128], [-0.079282, 6.615753, 9.645047], [6.099606, 2.591779, 9.904207], [-1.314717, 8.412111, 8.462924], [4.864409, 4.385932, 8.721984], [6.102306, 2.678326, 7.487813], [6.096994, 6.19819, 7.517901], [-0.083768, 4.458031, 6.305779], [-0.082698, 8.060661, 6.31636], [6.060021, 6.14621, 5.069842], [6.08396, 2.660236, 5.151522], [-0.085602, 7.290981, 4.623541]]}}, {"cell": "(10-13) twin boundary with one H", "site": "interstitial, with like sites only 2.47 Å apart, 6 neighbours at 1.78–1.79 Å and the next at 3.03", "energy_from_the_grain_eV": 0.188, "dft_version": "0.2.0", "k_mesh": [5, 4, 2], "energy_eV": -492639.8700795131, "stress_GPa": [[0.7625, -0.0409, 0.0325], [-0.0409, -0.6787, 0.5546], [0.0325, 0.5546, -1.7203]], "total_site_moment_bohr_magnetons": 181.98, "start_made_by": "relaxation in the learned potential PET-OMat", "start_angstrom": {"symbols": ["Co", "Co", "Co", "Co", "Co", "Co", "Co", "Co", "Co", "Co", "Co", "Co", "Co", "Co", "Co", "Co", "Co", "Co", "Co", "Co", "Co", "Co", "Co", "Co", "Co", "Co", "Co", "Co", "Co", "Co", "Co", "Co", "Co", "Co", "Co", "Co", "Co", "Co", "Co", "Co", "Co", "Co", "Co", "Co", "Co", "Co", "Co", "Co", "Co", "Co", "Co", "Co", "Co", "Co", "Co", "Co", "Co", "Co", "Co", "Co", "Co", "Co", "Co", "Co", "Co", "Co", "Co", "Co", "Co", "Co", "Co", "Co", "Co", "Co", "Co", "Co", "Co", "Co", "Co", "Co", "Co", "Co", "Co", "Co", "Co", "Co", "Co", "Co", "Co", "Co", "Co", "Co", "Co", "Co", "Co", "Co", "H"], "cell": [[7.4136, 0.0, 0.0], [-1.2356, 7.573413, 0.0], [-1.215007, 3.408036, 18.323157]], "positions": [[-0.067798, 6.648717, 14.474424], [2.401931, 10.185701, 14.23417], [1.165449, 8.493238, 15.61027], [-0.068358, 4.397021, 15.417734], [2.402885, 10.269591, 16.728633], [1.161502, 6.224006, 16.556984], [-0.066933, 4.551072, 17.871907], [-0.067877, 8.041133, 17.681539], [2.380933, 2.965447, 0.685174], [2.380299, 6.449231, 0.49623], [1.147739, 4.78413, 1.8054], [-0.085249, 0.69235, 1.639786], [2.383975, 6.599987, 2.945605], [1.148351, 2.50488, 2.748858], [-0.086075, 0.807889, 4.117877], [2.383809, 4.348583, 3.883279], [3.641038, 8.356022, 13.20341], [1.163547, 4.826392, 13.291424], [-0.073229, 2.962297, 12.065581], [-0.072839, 6.547374, 12.053358], [1.159741, 4.809044, 10.842314], [1.156682, 8.328416, 10.877395], [2.392852, 6.615709, 9.638556], [1.158826, 2.5896, 9.898366], [1.157207, 8.407993, 8.457619], [-0.076504, 4.382909, 8.716969], [1.158933, 2.670975, 7.480108], [1.156285, 6.189157, 7.513305], [2.388603, 4.450796, 6.301771], [2.388685, 8.035573, 6.291667], [1.150463, 6.171158, 5.064859], [1.146914, 2.642618, 5.150919], [2.401074, 6.656732, 14.470042], [4.876647, 10.186531, 14.239433], [3.640782, 8.497747, 15.609984], [2.375838, 4.398012, 15.387719], [4.881222, 10.303818, 16.725909], [3.639801, 6.259142, 16.552871], [2.378361, 4.551305, 17.901604], [2.401751, 8.038382, 17.682547], [4.855137, 2.966944, 0.689857], [4.856583, 6.448202, 0.495228], [3.619248, 4.781551, 1.806383], [2.381141, 0.691906, 1.640168], [4.856971, 6.600107, 2.945138], [3.619217, 2.503275, 2.748027], [2.384457, 0.807789, 4.118014], [4.85537, 4.348271, 3.882855], [-1.300519, 8.352091, 13.206458], [3.636921, 4.828892, 13.288204], [2.397653, 2.963555, 12.065996], [2.397543, 6.547525, 12.051794], [3.631065, 4.808893, 10.842436], [3.627578, 8.32833, 10.876832], [4.863937, 6.615514, 9.638327], [3.630009, 2.589723, 9.898459], [3.628403, 8.408069, 8.457197], [2.394664, 4.383031, 8.716948], [3.629876, 2.670865, 7.479777], [3.627452, 6.189148, 7.512801], [4.859629, 4.450771, 6.301586], [4.859952, 8.035476, 6.291598], [3.621988, 6.171198, 5.063993], [3.61817, 2.642813, 5.150382], [4.878242, 6.655356, 14.469553], [-0.070799, 10.18662, 14.240182], [-1.303112, 8.495079, 15.612373], [4.901017, 4.39708, 15.387745], [-0.073259, 10.303907, 16.726062], [-1.297188, 6.224653, 16.556683], [4.901264, 4.550691, 17.90112], [4.876774, 8.042433, 17.683058], [-0.085037, 2.96605, 0.684339], [-0.087564, 6.454291, 0.492374], [6.091939, 4.78313, 1.804715], [4.854859, 0.689795, 1.644447], [-0.086393, 6.599987, 2.944365], [6.091414, 2.503918, 2.747828], [4.856127, 0.808539, 4.117605], [-0.087162, 4.348502, 3.883915], [1.167304, 8.353808, 13.206018], [6.110536, 4.826688, 13.291415], [4.869505, 2.964221, 12.065754], [4.8703, 6.547385, 12.051344], [6.102716, 4.808997, 10.84228], [-1.314938, 8.32816, 10.877312], [-0.078369, 6.615671, 9.639076], [6.101177, 2.589515, 9.897836], [-1.313988, 8.407987, 8.457574], [4.865964, 4.382812, 8.716725], [6.101251, 2.670751, 7.479366], [6.098692, 6.189091, 7.513196], [-0.082686, 4.450767, 6.30204], [-0.082518, 8.035602, 6.291742], [6.093261, 6.171139, 5.064662], [6.089385, 2.642785, 5.150101], [3.638149, 4.46441, 16.637786]]}, "relaxed_by_dft_angstrom": {"symbols": ["Co", "Co", "Co", "Co", "Co", "Co", "Co", "Co", "Co", "Co", "Co", "Co", "Co", "Co", "Co", "Co", "Co", "Co", "Co", "Co", "Co", "Co", "Co", "Co", "Co", "Co", "Co", "Co", "Co", "Co", "Co", "Co", "Co", "Co", "Co", "Co", "Co", "Co", "Co", "Co", "Co", "Co", "Co", "Co", "Co", "Co", "Co", "Co", "Co", "Co", "Co", "Co", "Co", "Co", "Co", "Co", "Co", "Co", "Co", "Co", "Co", "Co", "Co", "Co", "Co", "Co", "Co", "Co", "Co", "Co", "Co", "Co", "Co", "Co", "Co", "Co", "Co", "Co", "Co", "Co", "Co", "Co", "Co", "Co", "Co", "Co", "Co", "Co", "Co", "Co", "Co", "Co", "Co", "Co", "Co", "Co", "H"], "cell": [[7.4136, 0.0, 0.0], [-1.2356, 7.573413, 0.0], [-1.215007, 3.408036, 18.323157]], "positions": [[-0.068111, 6.638413, 14.477714], [2.402405, 10.178986, 14.233909], [1.163869, 8.484251, 15.610752], [-0.068752, 4.393344, 15.418228], [2.4033, 10.267769, 16.724621], [1.161779, 6.221867, 16.558529], [-0.067002, 4.548944, 17.872834], [-0.067853, 8.042988, 17.679959], [2.380303, 2.968734, 0.687231], [2.3803, 6.45332, 0.493952], [1.147458, 4.788299, 1.805317], [-0.086315, 0.697173, 1.638206], [2.384922, 6.605212, 2.942919], [1.14832, 2.509749, 2.749483], [-0.08657, 0.813125, 4.118177], [2.38332, 4.357248, 3.880171], [3.641072, 8.346788, 13.205825], [1.164678, 4.814625, 13.292527], [-0.072601, 2.954043, 12.064529], [-0.072297, 6.540577, 12.05442], [1.159957, 4.800831, 10.845693], [1.155161, 8.321815, 10.875973], [2.392583, 6.611555, 9.639061], [1.157562, 2.587488, 9.898827], [1.158757, 8.409479, 8.458737], [-0.07661, 4.385026, 8.71712], [1.160909, 2.675616, 7.48239], [1.156294, 6.196302, 7.51017], [2.388938, 4.456372, 6.300043], [2.388485, 8.04232, 6.291016], [1.14971, 6.180401, 5.067447], [1.146309, 2.649991, 5.149274], [2.401162, 6.646501, 14.473853], [4.877102, 10.178165, 14.235061], [3.642418, 8.485939, 15.612182], [2.373182, 4.393102, 15.389292], [4.880161, 10.302778, 16.723465], [3.639116, 6.257622, 16.555681], [2.37581, 4.551192, 17.901924], [2.400343, 8.045221, 17.679675], [4.85554, 2.96852, 0.689888], [4.856321, 6.452784, 0.492604], [3.619686, 4.78471, 1.806435], [2.381962, 0.697239, 1.638506], [4.856827, 6.604313, 2.942098], [3.61928, 2.509896, 2.746627], [2.384512, 0.812917, 4.118008], [4.855014, 4.356924, 3.880461], [-1.299129, 8.3422, 13.209299], [3.637414, 4.816834, 13.288882], [2.397977, 2.955325, 12.067707], [2.397377, 6.540199, 12.055002], [3.630454, 4.800243, 10.844587], [3.625882, 8.32071, 10.874065], [4.863632, 6.611607, 9.639011], [3.628904, 2.588064, 9.898896], [3.629706, 8.408906, 8.457085], [2.394469, 4.384669, 8.71596], [3.632205, 2.675337, 7.480867], [3.627474, 6.196299, 7.509576], [4.860115, 4.456286, 6.300027], [4.859894, 8.042159, 6.291258], [3.621257, 6.180232, 5.064887], [3.617337, 2.651337, 5.146583], [4.87825, 6.645398, 14.473021], [-0.071219, 10.177786, 14.238567], [-1.303589, 8.489416, 15.61323], [4.903295, 4.392257, 15.388712], [-0.072177, 10.301923, 16.723934], [-1.298232, 6.223025, 16.558004], [4.903894, 4.550972, 17.901305], [4.877669, 8.046157, 17.682342], [-0.084126, 2.969715, 0.684796], [-0.087477, 6.458237, 0.49093], [6.092491, 4.785959, 1.804954], [4.854828, 0.695691, 1.641805], [-0.086771, 6.604417, 2.942672], [6.091486, 2.510766, 2.746152], [4.85619, 0.813855, 4.119265], [-0.087553, 4.356431, 3.882776], [1.167956, 8.344638, 13.208474], [6.110162, 4.814915, 13.292082], [4.870534, 2.955789, 12.066076], [4.869398, 6.539122, 12.054169], [6.102189, 4.801133, 10.84575], [-1.317301, 8.321024, 10.876471], [-0.078417, 6.612244, 9.639665], [6.099639, 2.587795, 9.89795], [-1.312903, 8.409422, 8.459111], [4.866, 4.385005, 8.715748], [6.1034, 2.675359, 7.481004], [6.098966, 6.196325, 7.510101], [-0.082213, 4.456179, 6.301141], [-0.082543, 8.042855, 6.292442], [6.092969, 6.180436, 5.067547], [6.088804, 2.650838, 5.147599], [3.639292, 4.478469, 16.642347]]}}, {"cell": "(10-13) twin boundary with one H", "site": "interstitial, with like sites only 2.47 Å apart, 6 neighbours at 1.83–1.97 Å and the next at 2.31", "energy_from_the_grain_eV": 0.208, "dft_version": "0.2.0", "k_mesh": [5, 4, 2], "energy_eV": -492639.85066663945, "stress_GPa": [[0.9703, -0.0441, 0.0391], [-0.0441, -0.4746, 0.6123], [0.0391, 0.6123, -1.6186]], "total_site_moment_bohr_magnetons": 182.11, "start_made_by": "relaxation in the learned potential PET-OMat", "start_angstrom": {"symbols": ["Co", "Co", "Co", "Co", "Co", "Co", "Co", "Co", "Co", "Co", "Co", "Co", "Co", "Co", "Co", "Co", "Co", "Co", "Co", "Co", "Co", "Co", "Co", "Co", "Co", "Co", "Co", "Co", "Co", "Co", "Co", "Co", "Co", "Co", "Co", "Co", "Co", "Co", "Co", "Co", "Co", "Co", "Co", "Co", "Co", "Co", "Co", "Co", "Co", "Co", "Co", "Co", "Co", "Co", "Co", "Co", "Co", "Co", "Co", "Co", "Co", "Co", "Co", "Co", "Co", "Co", "Co", "Co", "Co", "Co", "Co", "Co", "Co", "Co", "Co", "Co", "Co", "Co", "Co", "Co", "Co", "Co", "Co", "Co", "Co", "Co", "Co", "Co", "Co", "Co", "Co", "Co", "Co", "Co", "Co", "Co", "H"], "cell": [[7.4136, 0.0, 0.0], [-1.2356, 7.573413, 0.0], [-1.215007, 3.408036, 18.323157]], "positions": [[-0.068223, 6.65462, 14.4801], [2.402119, 10.194739, 14.262058], [1.166739, 8.496669, 15.619784], [-0.069087, 4.40098, 15.420295], [2.403443, 10.311252, 16.725573], [1.16695, 6.218047, 16.560877], [-0.067274, 4.548015, 17.872236], [-0.068622, 8.0386, 17.68051], [2.383654, 2.960493, 0.680862], [2.382784, 6.450576, 0.488526], [1.148153, 4.779912, 1.801352], [-0.087542, 0.688435, 1.634541], [2.384731, 6.598152, 2.939769], [1.148436, 2.50102, 2.744263], [-0.086702, 0.805601, 4.113852], [2.383424, 4.346045, 3.880165], [3.64833, 8.342685, 13.222859], [1.163035, 4.826972, 13.299762], [-0.073207, 2.961751, 12.069278], [-0.07416, 6.546979, 12.058535], [1.157674, 4.807762, 10.84443], [1.147935, 8.312861, 10.866982], [2.392841, 6.611727, 9.635876], [1.156202, 2.588331, 9.898066], [1.157434, 8.40633, 8.454743], [-0.075747, 4.383014, 8.717265], [1.159813, 2.669483, 7.478361], [1.156008, 6.187136, 7.510713], [2.38868, 4.449062, 6.30007], [2.389078, 8.033636, 6.289512], [1.150671, 6.169016, 5.061186], [1.145599, 2.640549, 5.147879], [2.403234, 6.650611, 14.483052], [4.87528, 10.192111, 14.246466], [3.639225, 8.496984, 15.619615], [2.401294, 4.40081, 15.420576], [4.87495, 10.309961, 16.726062], [3.639472, 6.218174, 16.560899], [2.404051, 4.548164, 17.872198], [2.403231, 8.038504, 17.681154], [4.854963, 2.96038, 0.680763], [4.85397, 6.450523, 0.488608], [3.619333, 4.78002, 1.801607], [2.383642, 0.68853, 1.634365], [4.855916, 6.598115, 2.939823], [3.619675, 2.501021, 2.74404], [2.384424, 0.805473, 4.113992], [4.854709, 4.346029, 3.880198], [-1.301795, 8.358188, 13.208643], [3.637961, 4.830414, 13.300364], [2.387365, 2.989597, 12.069084], [2.397272, 6.532484, 12.058059], [3.632741, 4.812027, 10.842838], [3.637113, 8.312855, 10.866363], [4.865882, 6.616305, 9.640508], [3.630268, 2.591212, 9.882493], [3.630037, 8.406297, 8.454939], [2.394555, 4.381298, 8.717497], [3.632039, 2.67088, 7.477631], [3.628559, 6.186599, 7.511628], [4.860277, 4.449064, 6.300081], [4.860534, 8.033894, 6.289287], [3.621895, 6.168916, 5.06161], [3.616798, 2.640393, 5.146973], [4.87544, 6.654676, 14.479433], [-0.070723, 10.191123, 14.246934], [-1.304038, 8.497697, 15.615771], [4.874617, 4.402244, 15.420462], [-0.068483, 10.309861, 16.726239], [-1.303312, 6.219242, 16.559708], [4.875774, 4.547991, 17.87229], [4.875018, 8.038649, 17.680548], [-0.087509, 2.960168, 0.680862], [-0.088441, 6.450773, 0.488744], [6.090513, 4.779894, 1.801349], [4.854847, 0.688448, 1.634233], [-0.086498, 6.598013, 2.939803], [6.09085, 2.500955, 2.744229], [4.855683, 0.805422, 4.113933], [-0.087748, 4.345885, 3.88022], [1.159976, 8.342592, 13.222768], [6.108747, 4.828374, 13.298891], [4.880886, 2.988375, 12.068575], [4.870707, 6.548205, 12.05833], [6.103737, 4.809281, 10.84525], [-1.314221, 8.329147, 10.882422], [-0.078781, 6.616733, 9.640282], [6.104711, 2.589463, 9.898047], [-1.313212, 8.407078, 8.458009], [4.867957, 4.383259, 8.717792], [6.10328, 2.669664, 7.478556], [6.099289, 6.188422, 7.511764], [-0.082721, 4.449147, 6.299907], [-0.082522, 8.033842, 6.289337], [6.093117, 6.169047, 5.061306], [6.087885, 2.640425, 5.147876], [2.399216, 9.199888, 12.035353]]}, "relaxed_by_dft_angstrom": {"symbols": ["Co", "Co", "Co", "Co", "Co", "Co", "Co", "Co", "Co", "Co", "Co", "Co", "Co", "Co", "Co", "Co", "Co", "Co", "Co", "Co", "Co", "Co", "Co", "Co", "Co", "Co", "Co", "Co", "Co", "Co", "Co", "Co", "Co", "Co", "Co", "Co", "Co", "Co", "Co", "Co", "Co", "Co", "Co", "Co", "Co", "Co", "Co", "Co", "Co", "Co", "Co", "Co", "Co", "Co", "Co", "Co", "Co", "Co", "Co", "Co", "Co", "Co", "Co", "Co", "Co", "Co", "Co", "Co", "Co", "Co", "Co", "Co", "Co", "Co", "Co", "Co", "Co", "Co", "Co", "Co", "Co", "Co", "Co", "Co", "Co", "Co", "Co", "Co", "Co", "Co", "Co", "Co", "Co", "Co", "Co", "Co", "H"], "cell": [[7.4136, 0.0, 0.0], [-1.2356, 7.573413, 0.0], [-1.215007, 3.408036, 18.323157]], "positions": [[-0.06759, 6.648658, 14.482302], [2.401876, 10.1843, 14.263937], [1.16674, 8.492859, 15.621248], [-0.069107, 4.396794, 15.425261], [2.403579, 10.310508, 16.723142], [1.166786, 6.215624, 16.563443], [-0.067621, 4.547717, 17.871693], [-0.069921, 8.036943, 17.683464], [2.383556, 2.961253, 0.678651], [2.382339, 6.449545, 0.490855], [1.14843, 4.780699, 1.800265], [-0.088069, 0.688443, 1.637417], [2.384769, 6.601145, 2.935605], [1.148561, 2.50336, 2.745789], [-0.086818, 0.809818, 4.112153], [2.383104, 4.351628, 3.880094], [3.65062, 8.334537, 13.223568], [1.163839, 4.818005, 13.29614], [-0.072647, 2.944985, 12.068165], [-0.074889, 6.53984, 12.06028], [1.158163, 4.799747, 10.848052], [1.14402, 8.304705, 10.867451], [2.393079, 6.614626, 9.642154], [1.158324, 2.586522, 9.898797], [1.158836, 8.407993, 8.453391], [-0.074913, 4.385566, 8.71615], [1.161707, 2.674548, 7.480054], [1.156981, 6.194037, 7.50626], [2.389203, 4.454509, 6.299349], [2.389083, 8.043011, 6.289385], [1.150109, 6.177558, 5.065304], [1.145194, 2.648572, 5.145093], [2.40254, 6.650488, 14.478132], [4.872543, 10.18756, 14.247532], [3.639003, 8.492995, 15.620796], [2.4003, 4.397585, 15.425222], [4.874697, 10.307497, 16.725428], [3.638446, 6.215967, 16.563946], [2.404059, 4.547152, 17.871703], [2.403085, 8.037438, 17.68225], [4.854856, 2.961061, 0.679121], [4.853815, 6.449562, 0.4908], [3.61931, 4.780379, 1.80124], [2.38334, 0.68908, 1.636721], [4.855825, 6.600774, 2.936109], [3.61952, 2.503517, 2.745678], [2.38408, 0.809673, 4.111841], [4.854154, 4.351309, 3.880085], [-1.303324, 8.349722, 13.212299], [3.638362, 4.817488, 13.297393], [2.384263, 3.000994, 12.072493], [2.398922, 6.519432, 12.05991], [3.633396, 4.798997, 10.847518], [3.64193, 8.304334, 10.865993], [4.865916, 6.612957, 9.639895], [3.629778, 2.582306, 9.885018], [3.631322, 8.407353, 8.453096], [2.39491, 4.384872, 8.717043], [3.633959, 2.675893, 7.480963], [3.628615, 6.193177, 7.506966], [4.860897, 4.454922, 6.299223], [4.861139, 8.04159, 6.287904], [3.621155, 6.17773, 5.065191], [3.616422, 2.648921, 5.143409], [4.87394, 6.647824, 14.481556], [-0.068545, 10.186227, 14.247992], [-1.304143, 8.494213, 15.614405], [4.874286, 4.397375, 15.426353], [-0.068113, 10.308736, 16.724244], [-1.304369, 6.216832, 16.56265], [4.875637, 4.547395, 17.871573], [4.875658, 8.036627, 17.683961], [-0.087564, 2.959866, 0.680586], [-0.08852, 6.450736, 0.490966], [6.090645, 4.780578, 1.800502], [4.854522, 0.6892, 1.636954], [-0.086349, 6.600528, 2.936453], [6.090858, 2.503505, 2.746188], [4.855563, 0.809692, 4.111952], [-0.087774, 4.35124, 3.879941], [1.156063, 8.333491, 13.224535], [6.108143, 4.819979, 13.296824], [4.885523, 2.999156, 12.071952], [4.87115, 6.538143, 12.059863], [6.103216, 4.801884, 10.847548], [-1.314409, 8.32295, 10.880378], [-0.076879, 6.614046, 9.63961], [6.101366, 2.587968, 9.898601], [-1.311604, 8.410015, 8.46127], [4.867084, 4.384523, 8.715814], [6.105295, 2.673655, 7.479599], [6.099425, 6.196272, 7.507289], [-0.082365, 4.455029, 6.298863], [-0.083121, 8.041913, 6.288055], [6.092457, 6.177093, 5.064461], [6.087672, 2.648164, 5.145546], [2.396773, 9.23463, 11.998608]]}}, {"cell": "clean Σ7(0001) twist boundary", "dft_version": "0.2.0", "k_mesh": [5, 5, 2], "energy_eV": -431046.17620130535, "stress_GPa": [[-1.3442, -0.006, 0.0108], [-0.006, -1.329, -0.0313], [0.0108, -0.0313, -3.2466]], "total_site_moment_bohr_magnetons": 160.09, "start_made_by": "relaxation in the learned potential PET-OMat", "start_angstrom": {"symbols": ["Co", "Co", "Co", "Co", "Co", "Co", "Co", "Co", "Co", "Co", "Co", "Co", "Co", "Co", "Co", "Co", "Co", "Co", "Co", "Co", "Co", "Co", "Co", "Co", "Co", "Co", "Co", "Co", "Co", "Co", "Co", "Co", "Co", "Co", "Co", "Co", "Co", "Co", "Co", "Co", "Co", "Co", "Co", "Co", "Co", "Co", "Co", "Co", "Co", "Co", "Co", "Co", "Co", "Co", "Co", "Co", "Co", "Co", "Co", "Co", "Co", "Co", "Co", "Co", "Co", "Co", "Co", "Co", "Co", "Co", "Co", "Co", "Co", "Co", "Co", "Co", "Co", "Co", "Co", "Co", "Co", "Co", "Co", "Co"], "cell": [[6.178, 2.140122, 0.0], [1.2356, 6.420366, 0.0], [1.2356, -3.56687, 24.167073]], "positions": [[3.109958, 3.232717, 21.205928], [8.099019, 4.728176, 19.216501], [3.102737, -1.06841, 21.168282], [1.842533, -1.735277, 19.167559], [4.30839, 1.082923, 21.205928], [3.066512, 0.329176, 19.167559], [5.570951, 3.195693, 21.205928], [4.329766, 2.503778, 19.193029], [5.565366, -1.063092, 21.180393], [5.607125, 4.547676, 19.216501], [6.792076, 1.072266, 21.168282], [5.461155, 0.375604, 19.216501], [8.036886, 3.227232, 21.168282], [6.844653, 2.497068, 19.167559], [0.62075, 0.366037, 1.018913], [8.038783, 4.641519, 23.182431], [1.853599, 2.504658, 1.017459], [1.856845, -1.771724, 23.183884], [3.093213, 4.64079, 1.018913], [3.09092, 0.359794, 23.183884], [4.332936, 6.784751, 1.018913], [4.329766, 2.503778, 23.198662], [4.329766, 2.503778, 1.002681], [4.326596, -1.777195, 23.182431], [5.568612, 4.647761, 1.017459], [5.56632, 0.366766, 23.182431], [6.802687, 6.77928, 1.017459], [6.805933, 2.502897, 23.183884], [0.560513, 0.27938, 4.984842], [5.549575, 1.774838, 2.995415], [1.814879, 2.510487, 5.033784], [0.622646, 1.780323, 3.033061], [3.198378, 4.631952, 4.984842], [1.867456, 3.935289, 3.033061], [3.052408, 0.459879, 4.984842], [3.094166, 6.070648, 3.02095], [4.329766, 2.503778, 5.008314], [3.088582, 1.811862, 2.995415], [5.593021, 4.678379, 5.033784], [4.351142, 3.924633, 2.995415], [6.816999, 6.742833, 5.033784], [5.556796, 6.075965, 3.033061], [1.35106, -1.677017, 15.078952], [6.196111, 0.234161, 17.068379], [4.862754, 3.838095, 15.116598], [3.460077, 3.582513, 17.117321], [7.140845, 2.893567, 15.078952], [5.698824, 2.717583, 17.117321], [3.261794, -0.125582, 15.078952], [1.858566, -0.349718, 17.091851], [6.800966, 5.357274, 15.104486], [4.126539, -1.165478, 17.068379], [2.90772, 2.2982, 15.116598], [7.609048, 4.162406, 17.068379], [5.218825, 1.375039, 15.116598], [3.830398, 1.211237, 17.117321], [2.564355, 4.742569, 11.098894], [6.095178, 0.264987, 13.102449], [4.855951, 3.824851, 11.100347], [3.448776, 3.620003, 13.100996], [7.151322, 2.913273, 11.098894], [5.736941, 2.708625, 13.100996], [3.273622, -0.144509, 11.098894], [1.858566, -0.349718, 13.086218], [6.800966, 5.357274, 11.115126], [5.38591, 5.152064, 13.102449], [2.922591, 2.298931, 11.100347], [1.508211, 2.094282, 13.102449], [5.210756, 1.387552, 11.100347], [3.803581, 1.182705, 13.100996], [2.463421, 4.773394, 7.132964], [7.308473, 6.684573, 9.122391], [4.829134, 3.796319, 7.084023], [3.440708, 3.632517, 9.084745], [1.050484, 0.84515, 7.132964], [5.751812, 2.709356, 9.084745], [4.532993, 6.173033, 7.132964], [1.858566, -0.349718, 9.096857], [6.800966, 5.357274, 7.109492], [5.397738, 5.133138, 9.122391], [2.960709, 2.289972, 7.084023], [1.518688, 2.113989, 9.122391], [5.199456, 1.425042, 7.084023], [3.796779, 1.169461, 9.084745]]}, "relaxed_by_dft_angstrom": {"symbols": ["Co", "Co", "Co", "Co", "Co", "Co", "Co", "Co", "Co", "Co", "Co", "Co", "Co", "Co", "Co", "Co", "Co", "Co", "Co", "Co", "Co", "Co", "Co", "Co", "Co", "Co", "Co", "Co", "Co", "Co", "Co", "Co", "Co", "Co", "Co", "Co", "Co", "Co", "Co", "Co", "Co", "Co", "Co", "Co", "Co", "Co", "Co", "Co", "Co", "Co", "Co", "Co", "Co", "Co", "Co", "Co", "Co", "Co", "Co", "Co", "Co", "Co", "Co", "Co", "Co", "Co", "Co", "Co", "Co", "Co", "Co", "Co", "Co", "Co", "Co", "Co", "Co", "Co", "Co", "Co", "Co", "Co", "Co", "Co"], "cell": [[6.178, 2.140122, 0.0], [1.2356, 6.420366, 0.0], [1.2356, -3.56687, 24.167073]], "positions": [[3.113488, 3.237392, 21.178122], [8.104955, 4.732617, 19.207993], [3.109112, -1.064983, 21.14821], [1.845696, -1.74068, 19.164713], [4.302576, 1.083643, 21.178122], [3.06961, 0.334617, 19.164713], [5.573234, 3.190298, 21.178122], [4.329766, 2.503778, 19.206269], [5.565366, -1.063092, 21.175832], [5.608003, 4.540315, 19.207993], [6.791856, 1.065032, 21.14821], [5.454341, 0.378523, 19.207993], [8.030731, 3.231041, 21.14821], [6.838393, 2.497031, 19.164713], [0.619379, 0.366729, 1.002921], [8.040153, 4.640826, 23.198422], [1.853692, 2.502887, 0.995248], [1.855358, -1.77269, 23.206095], [3.093298, 4.639257, 1.002921], [3.0925, 0.358989, 23.206095], [4.334221, 6.785591, 1.002921], [4.329766, 2.503778, 23.218346], [4.329766, 2.503778, 0.982997], [4.325311, -1.778036, 23.198422], [5.567032, 4.648567, 0.995248], [5.566234, 0.368299, 23.198422], [6.804175, 6.780246, 0.995248], [6.805841, 2.504668, 23.206095], [0.554578, 0.274939, 4.99335], [5.546044, 1.770163, 3.023222], [1.821139, 2.510525, 5.03663], [0.628802, 1.776515, 3.053133], [3.205192, 4.629032, 4.99335], [1.867677, 3.942524, 3.053133], [3.051529, 0.467241, 4.99335], [3.094166, 6.070648, 3.025511], [4.329766, 2.503778, 4.995074], [3.086298, 1.817257, 3.023222], [5.589923, 4.672939, 5.03663], [4.356956, 3.923913, 3.023222], [6.813837, 6.748235, 5.03663], [5.55042, 6.072539, 3.053133], [1.356725, -1.678507, 15.106758], [6.203522, 0.234343, 17.076887], [4.869883, 3.839346, 15.13667], [3.459219, 3.588715, 17.120167], [7.136722, 2.889405, 15.106758], [5.704623, 2.715225, 17.120167], [3.260251, -0.119931, 15.106758], [1.858566, -0.349718, 17.078611], [6.800966, 5.357274, 15.109048], [4.122676, -1.15915, 17.076887], [2.903072, 2.303748, 15.13667], [7.6055, 4.155896, 17.076887], [5.216344, 1.368239, 15.13667], [3.825457, 1.207394, 17.120167], [2.563706, 4.741177, 11.114885], [6.095826, 0.266379, 13.086458], [4.854928, 3.8263, 11.122559], [3.44701, 3.619842, 13.078785], [7.15044, 2.914531, 11.114885], [5.737685, 2.710235, 13.078785], [3.275152, -0.144374, 11.114885], [1.858566, -0.349718, 13.066533], [6.800966, 5.357274, 11.13481], [5.384381, 5.15193, 13.086458], [2.921848, 2.29732, 11.122559], [1.509092, 2.093025, 13.086458], [5.212523, 1.387713, 11.122559], [3.804604, 1.181256, 13.078785], [2.45601, 4.773212, 7.124457], [7.302807, 6.686062, 9.094585], [4.834076, 3.800162, 7.081176], [3.443188, 3.639317, 9.064674], [1.054032, 0.851659, 7.124457], [5.756461, 2.703808, 9.064674], [4.536856, 6.166706, 7.124457], [1.858566, -0.349718, 9.092295], [6.800966, 5.357274, 7.122733], [5.399281, 5.127486, 9.094585], [2.95491, 2.292331, 7.081176], [1.52281, 2.118151, 9.094585], [5.200313, 1.418841, 7.081176], [3.78965, 1.168209, 9.064674]]}}, {"cell": "Σ7(0001) twist boundary with one H", "site": "interstitial, 6 neighbours at 1.79–1.80 Å and the next at 3.01", "energy_from_the_grain_eV": 0.188, "dft_version": "0.2.0", "k_mesh": [5, 5, 2], "energy_eV": -431061.9432293466, "stress_GPa": [[-1.8512, -0.0075, 0.0102], [-0.0075, -1.8307, -0.0279], [0.0102, -0.0279, -3.5293]], "total_site_moment_bohr_magnetons": 159.12, "start_made_by": "relaxation in the learned potential PET-OMat", "start_angstrom": {"symbols": ["Co", "Co", "Co", "Co", "Co", "Co", "Co", "Co", "Co", "Co", "Co", "Co", "Co", "Co", "Co", "Co", "Co", "Co", "Co", "Co", "Co", "Co", "Co", "Co", "Co", "Co", "Co", "Co", "Co", "Co", "Co", "Co", "Co", "Co", "Co", "Co", "Co", "Co", "Co", "Co", "Co", "Co", "Co", "Co", "Co", "Co", "Co", "Co", "Co", "Co", "Co", "Co", "Co", "Co", "Co", "Co", "Co", "Co", "Co", "Co", "Co", "Co", "Co", "Co", "Co", "Co", "Co", "Co", "Co", "Co", "Co", "Co", "Co", "Co", "Co", "Co", "Co", "Co", "Co", "Co", "Co", "Co", "Co", "Co", "H"], "cell": [[6.178, 2.140122, 0.0], [1.2356, 6.420366, 0.0], [1.2356, -3.56687, 24.167073]], "positions": [[3.114765, 3.238559, 21.17745], [8.10637, 4.73494, 19.208228], [3.111166, -1.063686, 21.147278], [1.846809, -1.738814, 19.166931], [4.303814, 1.085867, 21.17745], [3.070325, 0.336349, 19.166931], [5.573577, 3.19196, 21.17745], [4.330718, 2.505462, 19.207088], [5.566318, -1.061408, 21.174093], [5.609276, 4.541279, 19.208228], [6.791923, 1.065956, 21.147278], [5.454509, 0.380289, 19.208228], [8.031468, 3.233872, 21.147278], [6.839422, 2.498485, 19.166931], [0.622108, 0.363991, 1.003108], [8.041095, 4.646443, 23.196865], [1.88122, 2.491169, 0.973265], [1.857116, -1.772905, 23.199689], [3.097192, 4.644691, 1.003108], [3.094694, 0.36232, 23.199689], [4.330456, 6.787947, 1.003108], [4.330718, 2.505462, 23.217541], [4.330718, 2.505462, 0.988314], [4.329674, -1.77831, 23.196865], [5.543089, 4.633937, 0.973265], [5.563785, 0.368008, 23.196865], [6.803447, 6.811647, 0.973265], [6.804746, 2.506605, 23.199689], [0.556783, 0.271035, 5.005588], [5.544385, 1.777307, 3.033997], [1.825163, 2.515306, 5.054486], [0.631222, 1.749386, 3.085483], [3.210359, 4.634595, 5.005588], [1.892849, 3.959885, 3.085483], [3.047015, 0.470635, 5.005588], [3.095118, 6.072332, 3.02988], [4.330718, 2.505462, 5.007838], [3.093284, 1.818473, 3.033997], [5.592022, 4.670414, 5.054486], [4.354486, 3.920606, 3.033997], [6.810571, 6.751031, 5.054486], [5.525686, 6.087359, 3.085483], [1.358025, -1.676699, 15.111588], [6.205302, 0.235661, 17.080103], [4.870981, 3.841065, 15.142046], [3.460298, 3.590307, 17.123747], [7.137608, 2.890727, 15.111588], [5.705432, 2.716845, 17.123747], [3.260923, -0.118008, 15.111588], [1.859518, -0.348034, 17.082168], [6.801918, 5.358958, 15.113793], [4.123532, -1.156566, 17.080103], [2.903922, 2.305541, 15.142046], [7.605721, 4.157047, 17.080103], [5.217253, 1.36978, 15.142046], [3.826425, 1.209234, 17.123747], [2.564682, 4.743048, 11.123948], [6.096835, 0.268069, 13.093542], [4.855864, 3.828053, 11.131748], [3.447992, 3.621393, 13.085948], [7.151542, 2.9161, 11.123948], [5.738507, 2.71196, 13.085948], [3.27593, -0.142762, 11.123948], [1.859518, -0.348034, 13.073306], [6.801918, 5.358958, 11.143739], [5.3853, 5.153661, 13.093542], [2.922749, 2.298956, 11.131748], [1.510021, 2.094657, 13.093542], [5.213542, 1.389377, 11.131748], [3.805658, 1.183033, 13.085948], [2.457882, 4.773731, 7.135292], [7.304311, 6.687978, 9.105311], [4.833512, 3.801899, 7.095388], [3.443634, 3.640833, 9.076296], [1.053515, 0.853129, 7.135292], [5.757522, 2.706014, 9.076296], [4.538357, 6.16977, 7.135292], [1.859518, -0.348034, 9.101489], [6.801918, 5.358958, 7.137227], [5.399755, 5.129532, 9.105311], [2.956573, 2.292676, 7.095388], [1.523688, 2.119241, 9.105311], [5.20207, 1.421811, 7.095388], [3.791001, 1.169539, 9.076296], [6.801918, 5.358958, 2.040281]]}, "relaxed_by_dft_angstrom": {"symbols": ["Co", "Co", "Co", "Co", "Co", "Co", "Co", "Co", "Co", "Co", "Co", "Co", "Co", "Co", "Co", "Co", "Co", "Co", "Co", "Co", "Co", "Co", "Co", "Co", "Co", "Co", "Co", "Co", "Co", "Co", "Co", "Co", "Co", "Co", "Co", "Co", "Co", "Co", "Co", "Co", "Co", "Co", "Co", "Co", "Co", "Co", "Co", "Co", "Co", "Co", "Co", "Co", "Co", "Co", "Co", "Co", "Co", "Co", "Co", "Co", "Co", "Co", "Co", "Co", "Co", "Co", "Co", "Co", "Co", "Co", "Co", "Co", "Co", "Co", "Co", "Co", "Co", "Co", "Co", "Co", "Co", "Co", "Co", "Co", "H"], "cell": [[6.178, 2.140122, 0.0], [1.2356, 6.420366, 0.0], [1.2356, -3.56687, 24.167073]], "positions": [[3.113991, 3.237935, 21.180651], [8.106253, 4.735453, 19.208089], [3.109375, -1.063654, 21.151575], [1.847118, -1.738768, 19.167481], [4.304742, 1.085509, 21.180651], [3.07013, 0.336594, 19.167481], [5.573422, 3.192942, 21.180651], [4.330718, 2.505462, 19.206747], [5.566318, -1.061408, 21.174976], [5.60978, 4.541123, 19.208089], [6.792845, 1.06749, 21.151575], [5.454122, 0.379932, 19.208089], [8.032335, 3.232306, 21.151575], [6.839308, 2.498194, 19.167481], [0.622495, 0.362355, 1.00445], [8.040846, 4.643905, 23.197023], [1.880304, 2.493655, 0.98714], [1.857539, -1.772656, 23.201534], [3.098416, 4.645844, 1.00445], [3.094267, 0.362563, 23.201534], [4.328845, 6.788432, 1.00445], [4.330718, 2.505462, 23.214437], [4.330718, 2.505462, 0.991853], [4.327601, -1.776825, 23.197023], [5.545701, 4.633487, 0.98714], [5.566108, 0.369061, 23.197023], [6.801751, 6.80961, 0.98714], [6.804749, 2.506113, 23.201534], [0.556637, 0.274264, 5.005817], [5.545785, 1.780728, 3.03133], [1.825095, 2.515063, 5.050535], [0.630958, 1.748149, 3.072715], [3.207633, 4.632855, 5.005817], [1.894051, 3.960276, 3.072715], [3.049885, 0.469145, 5.005817], [3.095118, 6.072332, 3.030683], [4.330718, 2.505462, 5.009659], [3.095547, 1.81555, 3.03133], [5.591845, 4.670595, 5.050535], [4.350823, 3.920108, 3.03133], [6.810815, 6.751094, 5.050535], [5.524746, 6.088205, 3.072715], [1.357411, -1.676855, 15.109317], [6.20555, 0.235094, 17.08022], [4.870445, 3.840771, 15.139413], [3.460565, 3.590412, 17.124178], [7.137779, 2.891336, 15.109317], [5.70539, 2.716562, 17.124178], [3.261365, -0.118461, 15.109317], [1.859518, -0.348034, 17.083158], [6.801918, 5.358958, 15.112769], [4.123899, -1.156068, 17.08022], [2.904443, 2.305224, 15.139413], [7.605106, 4.157116, 17.08022], [5.217267, 1.37039, 15.139413], [3.826201, 1.209412, 17.124178], [2.564612, 4.742914, 11.121458], [6.096867, 0.268171, 13.094653], [4.856284, 3.827584, 11.128495], [3.44859, 3.621752, 13.088043], [7.151461, 2.916229, 11.121458], [5.738518, 2.711263, 13.088043], [3.276082, -0.142757, 11.121458], [1.859518, -0.348034, 13.076753], [6.801918, 5.358958, 11.140069], [5.385195, 5.153637, 13.094653], [2.922944, 2.299554, 11.128495], [1.510094, 2.094578, 13.094653], [5.212927, 1.389247, 11.128495], [3.805047, 1.183372, 13.088043], [2.457735, 4.773581, 7.134965], [7.304664, 6.688004, 9.106818], [4.833325, 3.802043, 7.092787], [3.443471, 3.63992, 9.077708], [1.053458, 0.853332, 7.134965], [5.756811, 2.706612, 9.077708], [4.538562, 6.169717, 7.134965], [1.859518, -0.348034, 9.102125], [6.801918, 5.358958, 7.133686], [5.399558, 5.129826, 9.106818], [2.956543, 2.292441, 7.092787], [1.523533, 2.118922, 9.106818], [5.202288, 1.421901, 7.092787], [3.791873, 1.169854, 9.077708], [6.801918, 5.358958, 2.04263]]}}, {"cell": "Σ7(0001) twist boundary with one H", "site": "interstitial, with like sites only 2.49 Å apart, 6 neighbours at 1.77–1.80 Å and the next at 3.02", "energy_from_the_grain_eV": 0.212, "dft_version": "0.2.0", "k_mesh": [5, 5, 2], "energy_eV": -431061.9182348322, "stress_GPa": [[-1.8595, 0.0006, 0.0307], [0.0006, -1.8469, -0.0371], [0.0307, -0.0371, -3.5788]], "total_site_moment_bohr_magnetons": 159.09, "start_made_by": "relaxation in the learned potential PET-OMat", "start_angstrom": {"symbols": ["Co", "Co", "Co", "Co", "Co", "Co", "Co", "Co", "Co", "Co", "Co", "Co", "Co", "Co", "Co", "Co", "Co", "Co", "Co", "Co", "Co", "Co", "Co", "Co", "Co", "Co", "Co", "Co", "Co", "Co", "Co", "Co", "Co", "Co", "Co", "Co", "Co", "Co", "Co", "Co", "Co", "Co", "Co", "Co", "Co", "Co", "Co", "Co", "Co", "Co", "Co", "Co", "Co", "Co", "Co", "Co", "Co", "Co", "Co", "Co", "Co", "Co", "Co", "Co", "Co", "Co", "Co", "Co", "Co", "Co", "Co", "Co", "Co", "Co", "Co", "Co", "Co", "Co", "Co", "Co", "Co", "Co", "Co", "Co", "H"], "cell": [[6.178, 2.140122, 0.0], [1.2356, 6.420366, 0.0], [1.2356, -3.56687, 24.167073]], "positions": [[3.119132, 3.238862, 21.184174], [8.11048, 4.731623, 19.214788], [3.115504, -1.064097, 21.155769], [1.850561, -1.740078, 19.173722], [4.30836, 1.085183, 21.18532], [3.073576, 0.333602, 19.174739], [5.579217, 3.191761, 21.18507], [4.333927, 2.504175, 19.215386], [5.571802, -1.061745, 21.18201], [5.613767, 4.540443, 19.216277], [6.797909, 1.066676, 21.155188], [5.458398, 0.379471, 19.217445], [8.036642, 3.232391, 21.154926], [6.842139, 2.498032, 19.173389], [0.627252, 0.368214, 1.005378], [8.046487, 4.641929, 23.202973], [1.861181, 2.504743, 0.997597], [1.86167, -1.771769, 23.210911], [3.10126, 4.640782, 1.005246], [3.098752, 0.360194, 23.210712], [4.342213, 6.787415, 1.005236], [4.336009, 2.505098, 23.22286], [4.337692, 2.50593, 0.985086], [4.33189, -1.776833, 23.203087], [5.574613, 4.650142, 0.997595], [5.572612, 0.369562, 23.202939], [6.81206, 6.781727, 0.997739], [6.812318, 2.505854, 23.210875], [0.565446, 0.272176, 4.987868], [5.553118, 1.771406, 3.022579], [1.828838, 2.511532, 5.034579], [0.636793, 1.777244, 3.053623], [3.21402, 4.629571, 4.996672], [1.876391, 3.94409, 3.053771], [3.063819, 0.469084, 4.987095], [3.103448, 6.071278, 3.025344], [4.338049, 2.505039, 4.992754], [3.093954, 1.819578, 3.022475], [5.598769, 4.67219, 5.037082], [4.364661, 3.925526, 3.024722], [6.823741, 6.750001, 5.034018], [5.559336, 6.072806, 3.053476], [1.354488, -1.677432, 15.120503], [6.201531, 0.234593, 17.087686], [4.866697, 3.840601, 15.150611], [3.456265, 3.588076, 17.131231], [7.134641, 2.889257, 15.120364], [5.702973, 2.714802, 17.130811], [3.257729, -0.117588, 15.119789], [1.857246, -0.349196, 17.090019], [6.798469, 5.359097, 15.122207], [4.119287, -1.159206, 17.087966], [2.900791, 2.304644, 15.148884], [7.601301, 4.156385, 17.0868], [5.213319, 1.368931, 15.149306], [3.823411, 1.208517, 17.13256], [2.559611, 4.744265, 11.122141], [6.092876, 0.271575, 13.099994], [4.82116, 3.827135, 11.155727], [3.439295, 3.620956, 13.093064], [7.166527, 2.89056, 11.150636], [5.731444, 2.710557, 13.09735], [3.271238, -0.13857, 11.126215], [1.857346, -0.351077, 13.081541], [6.810128, 5.386976, 11.165757], [5.379543, 5.156131, 13.104706], [2.922175, 2.298611, 11.133878], [1.507057, 2.094536, 13.104773], [5.205193, 1.388023, 11.134517], [3.800258, 1.182984, 13.091256], [2.451684, 4.779431, 7.124673], [7.299937, 6.694329, 9.095111], [4.825258, 3.807386, 7.078829], [3.433204, 3.646246, 9.067846], [1.042635, 0.855185, 7.118302], [5.736825, 2.681416, 9.045254], [4.521874, 6.176544, 7.120703], [1.852802, -0.347289, 9.094127], [6.796377, 5.365554, 7.117431], [5.37486, 5.158581, 9.07222], [2.951225, 2.29804, 7.083104], [1.547099, 2.127629, 9.073157], [5.190202, 1.417693, 7.078539], [3.784082, 1.172722, 9.071168], [6.272581, 4.026922, 10.112809]]}, "relaxed_by_dft_angstrom": {"symbols": ["Co", "Co", "Co", "Co", "Co", "Co", "Co", "Co", "Co", "Co", "Co", "Co", "Co", "Co", "Co", "Co", "Co", "Co", "Co", "Co", "Co", "Co", "Co", "Co", "Co", "Co", "Co", "Co", "Co", "Co", "Co", "Co", "Co", "Co", "Co", "Co", "Co", "Co", "Co", "Co", "Co", "Co", "Co", "Co", "Co", "Co", "Co", "Co", "Co", "Co", "Co", "Co", "Co", "Co", "Co", "Co", "Co", "Co", "Co", "Co", "Co", "Co", "Co", "Co", "Co", "Co", "Co", "Co", "Co", "Co", "Co", "Co", "Co", "Co", "Co", "Co", "Co", "Co", "Co", "Co", "Co", "Co", "Co", "Co", "H"], "cell": [[6.178, 2.140122, 0.0], [1.2356, 6.420366, 0.0], [1.2356, -3.56687, 24.167073]], "positions": [[3.118798, 3.238732, 21.186765], [8.111171, 4.733258, 19.214757], [3.114971, -1.06453, 21.15742], [1.850475, -1.739195, 19.171727], [4.309116, 1.085133, 21.187972], [3.074394, 0.334167, 19.174525], [5.579208, 3.192017, 21.186938], [4.334922, 2.505573, 19.214291], [5.571915, -1.061645, 21.182783], [5.615211, 4.541465, 19.215877], [6.798381, 1.067308, 21.157094], [5.458628, 0.379812, 19.217422], [8.037203, 3.231797, 21.156681], [6.843141, 2.498414, 19.171742], [0.62703, 0.367888, 1.007265], [8.046704, 4.641561, 23.201672], [1.860617, 2.504652, 1.000052], [1.86244, -1.771594, 23.20819], [3.10048, 4.640188, 1.006684], [3.09867, 0.3604, 23.207934], [4.341823, 6.786897, 1.0078], [4.336398, 2.505001, 23.219819], [4.337266, 2.505333, 0.988921], [4.332013, -1.777049, 23.201741], [5.574665, 4.649045, 1.000309], [5.572724, 0.369421, 23.201288], [6.810649, 6.781094, 1.000262], [6.812344, 2.50493, 23.208186], [0.564299, 0.271528, 4.990659], [5.552603, 1.771727, 3.0201], [1.827877, 2.511062, 5.034729], [0.635436, 1.776898, 3.051981], [3.211257, 4.628149, 4.99615], [1.8751, 3.94283, 3.052078], [3.063093, 0.46846, 4.990517], [3.102656, 6.070912, 3.02658], [4.337021, 2.505292, 4.994726], [3.093164, 1.818145, 3.019804], [5.596388, 4.671472, 5.042627], [4.364606, 3.925587, 3.023926], [6.821356, 6.748735, 5.034731], [5.559568, 6.071817, 3.05261], [1.354084, -1.676916, 15.117245], [6.202351, 0.235554, 17.08779], [4.866917, 3.840431, 15.146137], [3.457492, 3.588984, 17.130418], [7.135069, 2.891581, 15.115537], [5.703438, 2.716351, 17.13026], [3.25885, -0.117985, 15.116896], [1.857648, -0.347845, 17.090137], [6.798046, 5.359303, 15.119875], [4.120153, -1.15783, 17.087595], [2.901429, 2.304353, 15.146532], [7.602002, 4.158254, 17.086746], [5.213536, 1.370368, 15.146561], [3.823602, 1.2096, 17.132636], [2.560216, 4.743019, 11.122095], [6.093072, 0.269497, 13.100475], [4.82374, 3.825803, 11.143642], [3.442197, 3.621018, 13.093817], [7.165706, 2.889968, 11.142323], [5.732395, 2.708948, 13.09563], [3.270423, -0.137242, 11.124333], [1.856656, -0.350524, 13.084737], [6.809535, 5.384838, 11.156059], [5.379746, 5.155486, 13.102637], [2.922792, 2.298525, 11.131461], [1.507657, 2.09457, 13.103238], [5.203582, 1.385386, 11.131299], [3.800127, 1.182953, 13.092155], [2.450779, 4.782643, 7.122431], [7.303383, 6.694785, 9.098136], [4.827528, 3.805028, 7.085349], [3.430204, 3.64622, 9.068563], [1.042232, 0.85729, 7.11911], [5.734719, 2.682498, 9.056975], [4.52377, 6.175546, 7.122408], [1.853078, -0.349162, 9.092711], [6.796652, 5.365705, 7.119137], [5.373463, 5.16306, 9.08662], [2.949688, 2.299786, 7.081334], [1.547406, 2.124034, 9.086041], [5.191674, 1.419417, 7.078166], [3.785801, 1.174133, 9.070095], [6.271833, 4.02522, 10.113381]]}}, {"cell": "Σ7(0001) twist boundary with one H", "site": "interstitial, with like sites only 2.43 Å apart, 6 neighbours at 1.78–1.88 Å and the next at 2.99", "energy_from_the_grain_eV": 0.3, "dft_version": "0.2.0", "k_mesh": [5, 5, 2], "energy_eV": -431061.8292150265, "stress_GPa": [[-1.7703, 0.0135, 0.8375], [0.0135, -1.6515, -0.1864], [0.8375, -0.1864, -3.7052]], "total_site_moment_bohr_magnetons": 159.09, "start_made_by": "relaxation in the learned potential PET-OMat", "start_angstrom": {"symbols": ["Co", "Co", "Co", "Co", "Co", "Co", "Co", "Co", "Co", "Co", "Co", "Co", "Co", "Co", "Co", "Co", "Co", "Co", "Co", "Co", "Co", "Co", "Co", "Co", "Co", "Co", "Co", "Co", "Co", "Co", "Co", "Co", "Co", "Co", "Co", "Co", "Co", "Co", "Co", "Co", "Co", "Co", "Co", "Co", "Co", "Co", "Co", "Co", "Co", "Co", "Co", "Co", "Co", "Co", "Co", "Co", "Co", "Co", "Co", "Co", "Co", "Co", "Co", "Co", "Co", "Co", "Co", "Co", "Co", "Co", "Co", "Co", "Co", "Co", "Co", "Co", "Co", "Co", "Co", "Co", "Co", "Co", "Co", "Co", "H"], "cell": [[6.178, 2.140122, 0.0], [1.2356, 6.420366, 0.0], [1.2356, -3.56687, 24.167073]], "positions": [[3.222848, 3.224413, 21.177177], [8.214716, 4.689289, 19.193204], [3.229881, -1.087272, 21.159016], [1.951359, -1.747501, 19.164004], [4.416179, 1.069304, 21.184802], [3.16299, 0.302448, 19.185661], [5.68405, 3.176546, 21.178055], [4.410691, 2.492936, 19.213838], [5.688464, -1.081938, 21.179334], [5.728661, 4.538852, 19.205592], [6.911765, 1.052382, 21.152121], [5.561097, 0.366747, 19.237092], [8.142976, 3.210575, 21.147594], [6.907126, 2.491402, 19.162176], [0.771913, 0.339406, 1.002217], [8.175011, 4.619606, 23.198145], [2.004277, 2.481307, 0.993423], [1.9902, -1.794544, 23.208569], [3.246106, 4.614931, 0.997144], [3.224296, 0.338699, 23.207021], [4.489468, 6.763341, 0.999005], [4.463925, 2.485554, 23.218516], [4.485307, 2.481727, 0.987097], [4.462518, -1.797202, 23.202255], [5.716115, 4.623231, 0.98865], [5.700393, 0.346579, 23.197445], [6.957047, 6.762755, 0.994817], [6.939647, 2.485225, 23.20586], [0.795645, 0.221074, 4.989486], [5.716342, 1.753612, 3.046472], [1.963394, 2.506585, 4.9851], [0.790022, 1.74062, 3.038601], [3.350357, 4.605972, 5.027086], [2.03866, 3.92251, 3.04636], [3.354757, 0.410914, 4.938228], [3.280473, 6.04228, 3.012589], [4.496934, 2.501877, 5.003936], [3.251206, 1.793737, 3.019753], [5.739329, 4.597814, 5.046739], [4.514742, 3.902377, 3.025212], [6.996524, 6.744643, 5.037935], [5.742466, 6.027171, 3.03732], [1.247126, -1.649891, 15.11176], [6.101232, 0.262798, 17.059471], [4.759271, 3.861769, 15.148969], [3.36178, 3.593269, 17.110902], [7.029929, 2.917532, 15.118507], [5.63992, 2.735275, 17.134386], [3.155096, -0.091627, 15.119386], [1.780609, -0.329983, 17.082725], [6.680877, 5.385229, 15.117229], [4.005884, -1.158878, 17.10336], [2.783868, 2.327642, 15.137547], [7.494128, 4.199087, 17.090972], [5.101516, 1.400764, 15.144442], [3.72602, 1.240045, 17.132559], [2.413995, 4.77507, 11.132344], [5.964398, 0.295771, 13.099118], [4.707694, 3.866564, 11.134673], [3.318308, 3.649686, 13.089541], [6.999234, 2.951257, 11.130483], [5.607431, 2.74161, 13.090703], [3.124583, -0.113364, 11.127272], [1.728438, -0.31708, 13.078047], [6.649562, 5.394295, 11.142393], [5.252491, 5.182047, 13.098418], [2.77522, 2.332938, 11.136068], [1.375782, 2.12592, 13.094308], [5.065895, 1.419287, 11.140841], [3.672494, 1.210778, 13.087993], [2.313867, 4.805445, 7.102404], [7.149509, 6.724393, 9.104279], [4.664316, 3.864398, 7.091553], [3.278201, 3.68396, 9.08313], [0.752768, 0.911667, 7.191261], [5.562505, 2.732726, 9.09217], [4.294227, 6.205928, 7.140004], [1.676249, -0.307144, 9.116899], [6.646244, 5.417321, 7.125554], [5.236215, 5.17509, 9.083019], [2.822564, 2.341238, 7.144388], [1.362163, 2.157284, 9.109738], [5.034907, 1.404301, 7.082749], [3.627834, 1.194483, 9.090888], [2.124125, 1.026905, 6.064745]]}, "relaxed_by_dft_angstrom": {"symbols": ["Co", "Co", "Co", "Co", "Co", "Co", "Co", "Co", "Co", "Co", "Co", "Co", "Co", "Co", "Co", "Co", "Co", "Co", "Co", "Co", "Co", "Co", "Co", "Co", "Co", "Co", "Co", "Co", "Co", "Co", "Co", "Co", "Co", "Co", "Co", "Co", "Co", "Co", "Co", "Co", "Co", "Co", "Co", "Co", "Co", "Co", "Co", "Co", "Co", "Co", "Co", "Co", "Co", "Co", "Co", "Co", "Co", "Co", "Co", "Co", "Co", "Co", "Co", "Co", "Co", "Co", "Co", "Co", "Co", "Co", "Co", "Co", "Co", "Co", "Co", "Co", "Co", "Co", "Co", "Co", "Co", "Co", "Co", "Co", "H"], "cell": [[6.178, 2.140122, 0.0], [1.2356, 6.420366, 0.0], [1.2356, -3.56687, 24.167073]], "positions": [[3.212547, 3.229123, 21.175311], [8.211487, 4.688379, 19.190496], [3.224396, -1.087958, 21.162349], [1.938533, -1.749568, 19.149795], [4.413743, 1.074973, 21.197627], [3.153137, 0.303865, 19.199286], [5.677871, 3.177328, 21.180642], [4.410302, 2.50148, 19.212435], [5.681246, -1.079469, 21.177124], [5.723037, 4.542731, 19.210719], [6.907261, 1.054351, 21.153204], [5.547901, 0.367144, 19.234535], [8.136922, 3.211342, 21.147241], [6.905694, 2.489088, 19.15979], [0.771436, 0.340832, 1.007779], [8.176173, 4.619625, 23.198781], [1.998806, 2.479934, 1.002663], [1.991887, -1.796463, 23.20609], [3.241109, 4.613835, 0.996319], [3.226148, 0.338657, 23.205112], [4.484008, 6.762111, 1.004541], [4.466325, 2.487383, 23.21759], [4.483088, 2.483461, 0.989074], [4.463822, -1.796205, 23.20409], [5.711472, 4.623473, 0.993206], [5.701069, 0.346636, 23.192638], [6.950367, 6.762594, 0.99354], [6.942436, 2.482048, 23.204276], [0.796917, 0.218596, 5.005242], [5.717516, 1.758013, 3.033707], [1.949602, 2.507302, 4.995728], [0.788631, 1.737901, 3.040276], [3.342323, 4.601005, 5.021438], [2.041999, 3.917188, 3.045325], [3.356987, 0.413328, 4.933321], [3.277809, 6.044267, 3.021971], [4.498113, 2.510706, 5.008879], [3.249136, 1.790225, 3.00525], [5.726899, 4.608512, 5.064072], [4.515551, 3.905678, 3.036451], [6.992268, 6.735202, 5.020178], [5.747709, 6.025138, 3.035947], [1.251492, -1.64553, 15.098936], [6.113632, 0.258269, 17.062028], [4.765176, 3.860235, 15.149321], [3.371455, 3.590928, 17.097277], [7.035956, 2.915964, 15.115921], [5.640392, 2.732596, 17.136773], [3.166409, -0.091077, 15.121252], [1.784141, -0.322194, 17.084128], [6.688496, 5.384843, 15.119439], [4.008545, -1.160922, 17.106066], [2.788706, 2.324969, 15.134214], [7.500791, 4.200602, 17.085844], [5.106429, 1.400921, 15.143359], [3.737162, 1.233364, 17.146768], [2.418228, 4.772199, 11.133171], [5.963793, 0.296075, 13.103925], [4.713838, 3.863935, 11.13595], [3.316573, 3.650334, 13.091451], [7.003849, 2.948089, 11.124949], [5.603662, 2.739695, 13.092287], [3.125556, -0.112219, 11.12171], [1.726888, -0.314491, 13.078973], [6.652266, 5.395081, 11.140416], [5.251418, 5.182494, 13.097782], [2.779791, 2.329633, 11.126827], [1.374942, 2.127329, 13.092472], [5.070298, 1.417789, 11.136284], [3.670214, 1.209622, 13.090473], [2.319482, 4.797851, 7.108052], [7.149983, 6.72776, 9.093038], [4.664763, 3.854052, 7.109312], [3.273125, 3.680257, 9.084165], [0.751594, 0.914737, 7.196168], [5.556882, 2.732784, 9.093543], [4.292127, 6.2041, 7.124247], [1.67946, -0.306288, 9.107518], [6.648426, 5.425957, 7.120611], [5.236759, 5.179613, 9.095783], [2.835638, 2.336785, 7.133761], [1.362782, 2.153254, 9.124239], [5.050419, 1.409622, 7.065418], [3.628116, 1.191442, 9.089214], [2.125017, 1.031538, 6.064745]]}}], "run_times": ["r²SCAN lattice constants in the DFT code (2 atoms): 114 s on 16 vCPUs (AMD EPYC).", "r²SCAN equation of state in the DFT code (2 atoms): 35 s on 16 vCPUs (AMD EPYC).", "vibrations with the learned potential PET-OMat (96 atoms): 72 s on 16 vCPUs (AMD EPYC).", "search for sites, and vibrations, with the learned potential PET-OMat, 4 runs (80 to 96 atoms): 146 to 248 s each on 16 vCPUs (AMD EPYC).", "r²SCAN relaxation, 14 runs (80 to 97 atoms): 153 to 5,568 s each on 60 vCPUs (AMD EPYC, Intel Xeon).", "search for the boundary's structure with the learned potential PET-OMat, 3 runs (80 to 96 atoms): 78 to 117 s each on 16 vCPUs (Intel Xeon).", "r²SCAN relaxation (84 atoms): 2,105 s on 16 vCPUs (Intel Xeon)."]}